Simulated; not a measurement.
{"series": "Quadrupole couplings: added H atoms in amorphous In–Zn oxide (In:Zn = 1:2)", "what_changes": "the site", "about": "These values are gathered from the members' own records, and the series may have further members that aren't given here. A pair of members is compared in the methods that have both. The methods disagree on it if two put it in opposite orders, each by more than any stated margin, and it's otherwise too close to tell if one is within that margin. Signs are counted likewise. A percentage is null where the mean size is within the margin. Agreement between methods doesn't show that they're right.", "quantities": [{"quantity": "the size of ²H's C_Q at a hydroxyl's H at charge +1, in MHz", "methods_and_checks": ["Plane-wave PAW DFT in VASP 6.6.1, with the potentials In_d, Ga_d_GW, Zn, O and H, at 450 eV, in a periodic amorphous cell of about 72 metal atoms, made self-consistent at the one k-point (¼, ¼, ¼). Each run begins with a rough one in PBEsol, which in a charged cell gives a BRMIX warning, as it starts from neutral atoms. Every run is a single point at a structure that r²SCAN relaxed in our DFT code, in a cell that a learned potential had quenched. A defect's structure is a minimum from a search about one site. It needn't be the lowest there, nor its charge the stable one. The cell has one defect for about 100 O, and a uniform background cancels any charge. Its O are matched to the perfect film's by the least movement, which also names any vacant site, and a distance from the defect is from the nearest of that site and its H. r²SCAN and LAK are meta-GGAs, and HSE06 is a screened hybrid. A quadrupole coupling, as NMR sees it, is C_Q = eQV_zz/h, where V_zz is the largest principal value in size of the electric field gradient at the nucleus, with the atoms at rest and no spin. η is that tensor's asymmetry, from 0 to 1, and near 1 the sign of C_Q means little. Q is 2.85783 for ²H, −25.58 for ¹⁷O, 772 for ¹¹⁵In, 107 for ⁷¹Ga and 122 for ⁶⁷Zn, in mb (Pyykkö, Mol. Phys. 116, 1328, 2018), the last good to 8%. The cores are frozen, so their polarisation is left out. The atoms described are any H, any hydroxyl's O, the nearest metal to any H on metal and, where electrons are trapped, the nearby metal or pair of metals whose spheres gain most s electrons in r²SCAN. Beside an H, those must also match the metals that hold the electrons in our DFT code. If that leaves no O or no metal, the most changed one is added, which is that within 4 Å whose 1s level the defect moves most, up or down. In, Ga and Zn count as bonded to O within 2.65, 2.35 and 2.5 Å, and to H within 2.45, 2.2 and 2.25, and H to O within 1.3. Against PySCF's r²SCAN with all electrons in 11 small molecules, the gradients at In, Ga and Zn were on average 10 to 12% too small with the usual potentials, and 2 to 4% with semicore ones, which free the next s and p shells. With either they were about 4% too small at O, and 3% too large at H. In four cells of amorphous InGaZnO₄, semicore potentials raised In's by 10%, Ga's by 9% and Zn's by 4%. No value here is corrected for that. In five defects' cells with the usual potentials, a cutoff of 600 eV or four k-points moved an element's in r²SCAN by under 1% on average. No larger cell was tried, and no second code has repeated a film. Against seven measured couplings of Zn, Ga and O in crystalline oxides and hydroxides, r²SCAN's median miss was 20%, which misses our bar of 15%, LAK's 20% and HSE06's 18%. r²SCAN's were 20 to 26% too small at three Ga, 43% at the one Zn, and up to 17% too large at three O. With semicore potentials, which we tried afterwards, its median miss was 18%. We found none at In or H, or in a film."], "members": [{"r²SCAN": 0.245, "LAK": 0.243, "HSE06": 0.246}, {"r²SCAN": 0.243, "LAK": 0.242, "HSE06": 0.244}, {"r²SCAN": 0.301, "LAK": 0.302, "HSE06": 0.304}, {"note": "Its form lies over another that a wider search found at its site.", "r²SCAN": 0.277, "LAK": 0.277, "HSE06": 0.278}, {"note": "Its form relaxes to another structure in HSE06.", "r²SCAN": 0.134, "LAK": 0.129, "HSE06": 0.133}, {"note": "Its form leaves a lasting rearrangement of the film.", "r²SCAN": 0.223, "LAK": 0.222, "HSE06": 0.224}, {"note": "Its form lies over another that a wider search found at its site.", "r²SCAN": 0.171, "LAK": 0.167, "HSE06": 0.17}, {"r²SCAN": 0.27, "LAK": 0.27, "HSE06": 0.272}, {"r²SCAN": 0.289, "LAK": 0.289, "HSE06": 0.29}, {"r²SCAN": 0.223, "LAK": 0.221, "HSE06": 0.224}, {"note": "Its form lies over another that a wider search found at its site.", "r²SCAN": 0.288, "LAK": 0.289, "HSE06": 0.29}, {"r²SCAN": 0.286, "LAK": 0.286, "HSE06": 0.288}, {"r²SCAN": 0.178, "LAK": 0.175, "HSE06": 0.178}, {"r²SCAN": 0.227, "LAK": 0.226, "HSE06": 0.228}, {"r²SCAN": 0.27, "LAK": 0.269, "HSE06": 0.272}, {"note": "Its form leaves a lasting rearrangement of the film.", "r²SCAN": 0.129, "LAK": 0.122, "HSE06": 0.128}, {"note": "Its form lies over another that a wider search found at its site.", "r²SCAN": 0.292, "LAK": 0.293, "HSE06": 0.294}, {"r²SCAN": 0.185, "LAK": 0.182, "HSE06": 0.186}, {"r²SCAN": 0.25, "LAK": 0.248, "HSE06": 0.251}, {"r²SCAN": 0.136, "LAK": 0.131, "HSE06": 0.135}, {"r²SCAN": 0.092, "LAK": 0.085, "HSE06": 0.09}, {"note": "Its form leaves a lasting rearrangement of the film.", "r²SCAN": 0.286, "LAK": 0.286, "HSE06": 0.289}, {"note": "Its form leaves a lasting rearrangement of the film.", "r²SCAN": 0.158, "LAK": 0.154, "HSE06": 0.158}, {"r²SCAN": 0.225, "LAK": 0.224, "HSE06": 0.226}, {"note": "Its form leaves a lasting rearrangement of the film.", "r²SCAN": 0.298, "LAK": 0.299, "HSE06": 0.3}]}, {"quantity": "the size of ²H's C_Q at an H on metal at charge −1, in MHz", "methods_and_checks": ["Plane-wave PAW DFT in VASP 6.6.1, with the potentials In_d, Ga_d_GW, Zn, O and H, at 450 eV, in a periodic amorphous cell of about 72 metal atoms, made self-consistent at the one k-point (¼, ¼, ¼). Each run begins with a rough one in PBEsol, which in a charged cell gives a BRMIX warning, as it starts from neutral atoms. Every run is a single point at a structure that r²SCAN relaxed in our DFT code, in a cell that a learned potential had quenched. A defect's structure is a minimum from a search about one site. It needn't be the lowest there, nor its charge the stable one. The cell has one defect for about 100 O, and a uniform background cancels any charge. Its O are matched to the perfect film's by the least movement, which also names any vacant site, and a distance from the defect is from the nearest of that site and its H. r²SCAN and LAK are meta-GGAs, and HSE06 is a screened hybrid. A quadrupole coupling, as NMR sees it, is C_Q = eQV_zz/h, where V_zz is the largest principal value in size of the electric field gradient at the nucleus, with the atoms at rest and no spin. η is that tensor's asymmetry, from 0 to 1, and near 1 the sign of C_Q means little. Q is 2.85783 for ²H, −25.58 for ¹⁷O, 772 for ¹¹⁵In, 107 for ⁷¹Ga and 122 for ⁶⁷Zn, in mb (Pyykkö, Mol. Phys. 116, 1328, 2018), the last good to 8%. The cores are frozen, so their polarisation is left out. The atoms described are any H, any hydroxyl's O, the nearest metal to any H on metal and, where electrons are trapped, the nearby metal or pair of metals whose spheres gain most s electrons in r²SCAN. Beside an H, those must also match the metals that hold the electrons in our DFT code. If that leaves no O or no metal, the most changed one is added, which is that within 4 Å whose 1s level the defect moves most, up or down. In, Ga and Zn count as bonded to O within 2.65, 2.35 and 2.5 Å, and to H within 2.45, 2.2 and 2.25, and H to O within 1.3. Against PySCF's r²SCAN with all electrons in 11 small molecules, the gradients at In, Ga and Zn were on average 10 to 12% too small with the usual potentials, and 2 to 4% with semicore ones, which free the next s and p shells. With either they were about 4% too small at O, and 3% too large at H. In four cells of amorphous InGaZnO₄, semicore potentials raised In's by 10%, Ga's by 9% and Zn's by 4%. No value here is corrected for that. In five defects' cells with the usual potentials, a cutoff of 600 eV or four k-points moved an element's in r²SCAN by under 1% on average. No larger cell was tried, and no second code has repeated a film. Against seven measured couplings of Zn, Ga and O in crystalline oxides and hydroxides, r²SCAN's median miss was 20%, which misses our bar of 15%, LAK's 20% and HSE06's 18%. r²SCAN's were 20 to 26% too small at three Ga, 43% at the one Zn, and up to 17% too large at three O. With semicore potentials, which we tried afterwards, its median miss was 18%. We found none at In or H, or in a film."], "members": [{"note": "Its form leaves a lasting rearrangement of the film. Its form is of a sort that usually isn't the lowest at this charge.", "r²SCAN": 0.079, "LAK": 0.082, "HSE06": 0.08}, {"note": "Its form is of a sort that usually isn't the lowest at this charge.", "r²SCAN": 0.065, "LAK": 0.067, "HSE06": 0.066}, {"note": "Its form is shallow in r²SCAN, and may ionise in a larger cell. Its form is of a sort that usually isn't the lowest at this charge.", "r²SCAN": 0.031, "LAK": 0.032, "HSE06": 0.033}, {"note": "Its form is of a sort that usually isn't the lowest at this charge.", "r²SCAN": 0.07, "LAK": 0.073, "HSE06": 0.072}, {"note": "Its form leaves a lasting rearrangement of the film. Its form is of a sort that usually isn't the lowest at this charge. Its form relaxes to another structure in HSE06.", "r²SCAN": 0.047, "LAK": 0.049, "HSE06": 0.048}, {"note": "Its form is of a sort that usually isn't the lowest at this charge. Its form relaxes to another structure in HSE06.", "r²SCAN": 0.054, "LAK": 0.055, "HSE06": 0.055}, {"note": "Its form leaves a lasting rearrangement of the film. Its form is of a sort that usually isn't the lowest at this charge.", "r²SCAN": 0.052, "LAK": 0.053, "HSE06": 0.054}, {"note": "Its form is of a sort that usually isn't the lowest at this charge.", "r²SCAN": 0.053, "LAK": 0.054, "HSE06": 0.056}, {"note": "Its form is of a sort that usually isn't the lowest at this charge.", "r²SCAN": 0.046, "LAK": 0.047, "HSE06": 0.048}, {"note": "Its form is of a sort that usually isn't the lowest at this charge.", "r²SCAN": 0.084, "LAK": 0.087, "HSE06": 0.086}, {"note": "Its form leaves a lasting rearrangement of the film. Its form is of a sort that usually isn't the lowest at this charge.", "r²SCAN": 0.039, "LAK": 0.04, "HSE06": 0.041}, {"note": "Its form is of a sort that usually isn't the lowest at this charge.", "r²SCAN": 0.052, "LAK": 0.054, "HSE06": 0.054}, {"note": "Its form is of a sort that usually isn't the lowest at this charge.", "r²SCAN": 0.099, "LAK": 0.102, "HSE06": 0.102}, {"note": "Its form leaves a lasting rearrangement of the film. Its form is of a sort that usually isn't the lowest at this charge.", "r²SCAN": 0.035, "LAK": 0.037, "HSE06": 0.037}, {"note": "Its form is of a sort that usually isn't the lowest at this charge.", "r²SCAN": 0.059, "LAK": 0.061, "HSE06": 0.06}, {"note": "Its form is of a sort that usually isn't the lowest at this charge.", "r²SCAN": 0.028, "LAK": 0.03, "HSE06": 0.03}, {"note": "Its form is of a sort that usually isn't the lowest at this charge.", "r²SCAN": 0.044, "LAK": 0.046, "HSE06": 0.045}, {"note": "Its form leaves a lasting rearrangement of the film. Its form is of a sort that usually isn't the lowest at this charge.", "r²SCAN": 0.031, "LAK": 0.033, "HSE06": 0.032}, {"note": "Its form is of a sort that usually isn't the lowest at this charge.", "r²SCAN": 0.069, "LAK": 0.071, "HSE06": 0.07}, {"note": "Its form is shallow in r²SCAN, and may ionise in a larger cell. Its form is of a sort that usually isn't the lowest at this charge.", "r²SCAN": 0.045, "LAK": 0.046, "HSE06": 0.046}, {"note": "Its form leaves a lasting rearrangement of the film. Its form is of a sort that usually isn't the lowest at this charge.", "r²SCAN": 0.036, "LAK": 0.037, "HSE06": 0.037}, {"note": "Its form is of a sort that usually isn't the lowest at this charge.", "r²SCAN": 0.051, "LAK": 0.053, "HSE06": 0.052}, {"note": "Its form is of a sort that usually isn't the lowest at this charge.", "r²SCAN": 0.042, "LAK": 0.043, "HSE06": 0.043}, {"note": "Its form is of a sort that usually isn't the lowest at this charge.", "r²SCAN": 0.033, "LAK": 0.035, "HSE06": 0.034}, {"note": "Its form leaves a lasting rearrangement of the film. Its form is of a sort that usually isn't the lowest at this charge.", "r²SCAN": 0.069, "LAK": 0.071, "HSE06": 0.072}, {"note": "Its form is of a sort that usually isn't the lowest at this charge.", "r²SCAN": 0.048, "LAK": 0.05, "HSE06": 0.05}, {"note": "Its form is of a sort that usually isn't the lowest at this charge.", "r²SCAN": 0.044, "LAK": 0.046, "HSE06": 0.046}, {"note": "Its form is of a sort that usually isn't the lowest at this charge.", "r²SCAN": 0.073, "LAK": 0.075, "HSE06": 0.076}], "agreement": {"margin": 0.002, "all methods": {"on_each_member's_sign": {"agree": 28, "disagree": 0}, "on_each_pair's_order": {"agree": 341, "disagree": 0}}, "LAK against r²SCAN": {"on_each_member's_sign": {"agree": 28, "disagree": 0}, "on_each_pair's_order": {"agree": 345, "disagree": 0, "too_close_to_tell": 33}, "mean_difference": 0.00182, "mean_absolute_difference_as_percent_of_the_mean_size": 3.5, "mean_absolute_difference_in_changes_between_members_as_percent_of_their_mean_size": 3.6}, "HSE06 against r²SCAN": {"on_each_member's_sign": {"agree": 28, "disagree": 0}, "on_each_pair's_order": {"agree": 345, "disagree": 0, "too_close_to_tell": 33}, "mean_difference": 0.00168, "mean_absolute_difference_as_percent_of_the_mean_size": 3.2, "mean_absolute_difference_in_changes_between_members_as_percent_of_their_mean_size": 3.9}}}, {"quantity": "the size of ²H's C_Q at a hydroxyl's H at charge −1 (with two electrons trapped on metals), in MHz", "methods_and_checks": ["Plane-wave PAW DFT in VASP 6.6.1, with the potentials In_d, Ga_d_GW, Zn, O and H, at 450 eV, in a periodic amorphous cell of about 72 metal atoms, made self-consistent at the one k-point (¼, ¼, ¼). Each run begins with a rough one in PBEsol, which in a charged cell gives a BRMIX warning, as it starts from neutral atoms. Every run is a single point at a structure that r²SCAN relaxed in our DFT code, in a cell that a learned potential had quenched. A defect's structure is a minimum from a search about one site. It needn't be the lowest there, nor its charge the stable one. The cell has one defect for about 100 O, and a uniform background cancels any charge. Its O are matched to the perfect film's by the least movement, which also names any vacant site, and a distance from the defect is from the nearest of that site and its H. r²SCAN and LAK are meta-GGAs, and HSE06 is a screened hybrid. A quadrupole coupling, as NMR sees it, is C_Q = eQV_zz/h, where V_zz is the largest principal value in size of the electric field gradient at the nucleus, with the atoms at rest and no spin. η is that tensor's asymmetry, from 0 to 1, and near 1 the sign of C_Q means little. Q is 2.85783 for ²H, −25.58 for ¹⁷O, 772 for ¹¹⁵In, 107 for ⁷¹Ga and 122 for ⁶⁷Zn, in mb (Pyykkö, Mol. Phys. 116, 1328, 2018), the last good to 8%. The cores are frozen, so their polarisation is left out. The atoms described are any H, any hydroxyl's O, the nearest metal to any H on metal and, where electrons are trapped, the nearby metal or pair of metals whose spheres gain most s electrons in r²SCAN. Beside an H, those must also match the metals that hold the electrons in our DFT code. If that leaves no O or no metal, the most changed one is added, which is that within 4 Å whose 1s level the defect moves most, up or down. In, Ga and Zn count as bonded to O within 2.65, 2.35 and 2.5 Å, and to H within 2.45, 2.2 and 2.25, and H to O within 1.3. Against PySCF's r²SCAN with all electrons in 11 small molecules, the gradients at In, Ga and Zn were on average 10 to 12% too small with the usual potentials, and 2 to 4% with semicore ones, which free the next s and p shells. With either they were about 4% too small at O, and 3% too large at H. In four cells of amorphous InGaZnO₄, semicore potentials raised In's by 10%, Ga's by 9% and Zn's by 4%. No value here is corrected for that. In five defects' cells with the usual potentials, a cutoff of 600 eV or four k-points moved an element's in r²SCAN by under 1% on average. No larger cell was tried, and no second code has repeated a film. Against seven measured couplings of Zn, Ga and O in crystalline oxides and hydroxides, r²SCAN's median miss was 20%, which misses our bar of 15%, LAK's 20% and HSE06's 18%. r²SCAN's were 20 to 26% too small at three Ga, 43% at the one Zn, and up to 17% too large at three O. With semicore potentials, which we tried afterwards, its median miss was 18%. We found none at In or H, or in a film."], "members": [{"note": "Its form is shallow in r²SCAN, and may ionise in a larger cell. Its form lies over another that a wider search found at its site. Its form is of a sort that in HSE06 is almost never as stable as charge +1, except in Ga-rich films with no In.", "r²SCAN": 0.287, "LAK": 0.288, "HSE06": 0.289}, {"note": "Its form is shallow in r²SCAN, and may ionise in a larger cell. Its form is of a sort that in HSE06 is almost never as stable as charge +1, except in Ga-rich films with no In.", "r²SCAN": 0.23, "LAK": 0.228, "HSE06": 0.231}, {"note": "Its form is shallow in r²SCAN, and may ionise in a larger cell. Its form is of a sort that in HSE06 is almost never as stable as charge +1, except in Ga-rich films with no In.", "r²SCAN": 0.233, "LAK": 0.231, "HSE06": 0.234}, {"note": "Its form leaves a lasting rearrangement of the film. Its form is of a sort that in HSE06 is almost never as stable as charge +1, except in Ga-rich films with no In.", "r²SCAN": 0.186, "LAK": 0.183, "HSE06": 0.186}, {"note": "Its form is shallow in r²SCAN, and may ionise in a larger cell. Its form leaves a lasting rearrangement of the film. Its form lies over another that a wider search found at its site. Its form is of a sort that in HSE06 is almost never as stable as charge +1, except in Ga-rich films with no In.", "r²SCAN": 0.246, "LAK": 0.245, "HSE06": 0.248}, {"note": "Its form is of a sort that in HSE06 is almost never as stable as charge +1, except in Ga-rich films with no In.", "r²SCAN": 0.292, "LAK": 0.291, "HSE06": 0.293}, {"note": "Its form is shallow in r²SCAN, and may ionise in a larger cell. Its form leaves a lasting rearrangement of the film. Its form lies over another that a wider search found at its site. Its form is of a sort that in HSE06 is almost never as stable as charge +1, except in Ga-rich films with no In.", "r²SCAN": 0.281, "LAK": 0.281, "HSE06": 0.282}, {"note": "Its form is of a sort that in HSE06 is almost never as stable as charge +1, except in Ga-rich films with no In.", "r²SCAN": 0.174, "LAK": 0.169, "HSE06": 0.174}, {"note": "Its form is shallow in r²SCAN, and may ionise in a larger cell. Its form leaves a lasting rearrangement of the film. Its form is of a sort that in HSE06 is almost never as stable as charge +1, except in Ga-rich films with no In.", "r²SCAN": 0.272, "LAK": 0.271, "HSE06": 0.274}, {"note": "Its form is shallow in r²SCAN, and may ionise in a larger cell. Its form is of a sort that in HSE06 is almost never as stable as charge +1, except in Ga-rich films with no In.", "r²SCAN": 0.241, "LAK": 0.24, "HSE06": 0.242}, {"note": "Its form is shallow in r²SCAN, and may ionise in a larger cell. Its form leaves a lasting rearrangement of the film. Its form is of a sort that in HSE06 is almost never as stable as charge +1, except in Ga-rich films with no In.", "r²SCAN": 0.179, "LAK": 0.176, "HSE06": 0.178}, {"note": "Its form is shallow in r²SCAN, and may ionise in a larger cell. Its form leaves a lasting rearrangement of the film. Its form is of a sort that in HSE06 is almost never as stable as charge +1, except in Ga-rich films with no In.", "r²SCAN": 0.319, "LAK": 0.32, "HSE06": 0.32}, {"note": "Its form is shallow in r²SCAN, and may ionise in a larger cell. Its form leaves a lasting rearrangement of the film. Its form is of a sort that in HSE06 is almost never as stable as charge +1, except in Ga-rich films with no In.", "r²SCAN": 0.281, "LAK": 0.281, "HSE06": 0.282}, {"note": "Its form is shallow in r²SCAN, and may ionise in a larger cell. Its form leaves a lasting rearrangement of the film. Its form is of a sort that in HSE06 is almost never as stable as charge +1, except in Ga-rich films with no In.", "r²SCAN": 0.289, "LAK": 0.288, "HSE06": 0.29}, {"note": "Its form is shallow in r²SCAN, and may ionise in a larger cell. Its form is of a sort that in HSE06 is almost never as stable as charge +1, except in Ga-rich films with no In.", "r²SCAN": 0.208, "LAK": 0.205, "HSE06": 0.209}, {"note": "Its form is shallow in r²SCAN, and may ionise in a larger cell. Its form lies over another that a wider search found at its site. Its form is of a sort that in HSE06 is almost never as stable as charge +1, except in Ga-rich films with no In.", "r²SCAN": 0.302, "LAK": 0.303, "HSE06": 0.304}, {"note": "Its form is shallow in r²SCAN, and may ionise in a larger cell. Its form leaves a lasting rearrangement of the film. Its form is of a sort that in HSE06 is almost never as stable as charge +1, except in Ga-rich films with no In.", "r²SCAN": 0.194, "LAK": 0.192, "HSE06": 0.194}, {"note": "Its form is shallow in r²SCAN, and may ionise in a larger cell. Its form leaves a lasting rearrangement of the film. Its form is of a sort that in HSE06 is almost never as stable as charge +1, except in Ga-rich films with no In.", "r²SCAN": 0.26, "LAK": 0.259, "HSE06": 0.262}, {"note": "Its form is shallow in r²SCAN, and may ionise in a larger cell. Its form leaves a lasting rearrangement of the film. Its form is of a sort that in HSE06 is almost never as stable as charge +1, except in Ga-rich films with no In.", "r²SCAN": 0.23, "LAK": 0.229, "HSE06": 0.231}, {"note": "Its form is shallow in r²SCAN, and may ionise in a larger cell. Its form lies over another that a wider search found at its site. Its form is of a sort that in HSE06 is almost never as stable as charge +1, except in Ga-rich films with no In.", "r²SCAN": 0.275, "LAK": 0.273, "HSE06": 0.276}, {"note": "Its form is shallow in r²SCAN, and may ionise in a larger cell. Its form leaves a lasting rearrangement of the film. Its form is of a sort that in HSE06 is almost never as stable as charge +1, except in Ga-rich films with no In.", "r²SCAN": 0.14, "LAK": 0.134, "HSE06": 0.139}, {"note": "Its form is shallow in r²SCAN, and may ionise in a larger cell. Its form is of a sort that in HSE06 is almost never as stable as charge +1, except in Ga-rich films with no In.", "r²SCAN": 0.196, "LAK": 0.193, "HSE06": 0.197}, {"note": "Its form is shallow in r²SCAN, and may ionise in a larger cell. Its form lies over another that a wider search found at its site. Its form is of a sort that in HSE06 is almost never as stable as charge +1, except in Ga-rich films with no In.", "r²SCAN": 0.201, "LAK": 0.199, "HSE06": 0.201}, {"note": "Its form is shallow in r²SCAN, and may ionise in a larger cell. Its form leaves a lasting rearrangement of the film. Its form is of a sort that in HSE06 is almost never as stable as charge +1, except in Ga-rich films with no In.", "r²SCAN": 0.266, "LAK": 0.266, "HSE06": 0.268}, {"note": "Its form leaves a lasting rearrangement of the film. Its form is of a sort that in HSE06 is almost never as stable as charge +1, except in Ga-rich films with no In.", "r²SCAN": 0.303, "LAK": 0.304, "HSE06": 0.306}, {"note": "Its form is shallow in r²SCAN, and may ionise in a larger cell. Its form is of a sort that in HSE06 is almost never as stable as charge +1, except in Ga-rich films with no In.", "r²SCAN": 0.269, "LAK": 0.269, "HSE06": 0.271}, {"note": "Its form is shallow in r²SCAN, and may ionise in a larger cell. Its form leaves a lasting rearrangement of the film. Its form is of a sort that in HSE06 is almost never as stable as charge +1, except in Ga-rich films with no In."}, {"note": "Its form is shallow in r²SCAN, and may ionise in a larger cell. Its form leaves a lasting rearrangement of the film. Its form is of a sort that in HSE06 is almost never as stable as charge +1, except in Ga-rich films with no In.", "r²SCAN": 0.289, "LAK": 0.29, "HSE06": 0.291}, {"note": "Its form leaves a lasting rearrangement of the film. Its form lies over another that a wider search found at its site. Its form is of a sort that in HSE06 is almost never as stable as charge +1, except in Ga-rich films with no In.", "r²SCAN": 0.221, "LAK": 0.218, "HSE06": 0.221}]}, {"quantity": "the size of ¹¹⁵In's C_Q at the most changed metal within 4 Å at charge +1, in MHz", "methods_and_checks": ["Plane-wave PAW DFT in VASP 6.6.1, with the potentials In_d, Ga_d_GW, Zn, O and H, at 450 eV, in a periodic amorphous cell of about 72 metal atoms, made self-consistent at the one k-point (¼, ¼, ¼). Each run begins with a rough one in PBEsol, which in a charged cell gives a BRMIX warning, as it starts from neutral atoms. Every run is a single point at a structure that r²SCAN relaxed in our DFT code, in a cell that a learned potential had quenched. A defect's structure is a minimum from a search about one site. It needn't be the lowest there, nor its charge the stable one. The cell has one defect for about 100 O, and a uniform background cancels any charge. Its O are matched to the perfect film's by the least movement, which also names any vacant site, and a distance from the defect is from the nearest of that site and its H. r²SCAN and LAK are meta-GGAs, and HSE06 is a screened hybrid. A quadrupole coupling, as NMR sees it, is C_Q = eQV_zz/h, where V_zz is the largest principal value in size of the electric field gradient at the nucleus, with the atoms at rest and no spin. η is that tensor's asymmetry, from 0 to 1, and near 1 the sign of C_Q means little. Q is 2.85783 for ²H, −25.58 for ¹⁷O, 772 for ¹¹⁵In, 107 for ⁷¹Ga and 122 for ⁶⁷Zn, in mb (Pyykkö, Mol. Phys. 116, 1328, 2018), the last good to 8%. The cores are frozen, so their polarisation is left out. The atoms described are any H, any hydroxyl's O, the nearest metal to any H on metal and, where electrons are trapped, the nearby metal or pair of metals whose spheres gain most s electrons in r²SCAN. Beside an H, those must also match the metals that hold the electrons in our DFT code. If that leaves no O or no metal, the most changed one is added, which is that within 4 Å whose 1s level the defect moves most, up or down. In, Ga and Zn count as bonded to O within 2.65, 2.35 and 2.5 Å, and to H within 2.45, 2.2 and 2.25, and H to O within 1.3. Against PySCF's r²SCAN with all electrons in 11 small molecules, the gradients at In, Ga and Zn were on average 10 to 12% too small with the usual potentials, and 2 to 4% with semicore ones, which free the next s and p shells. With either they were about 4% too small at O, and 3% too large at H. In four cells of amorphous InGaZnO₄, semicore potentials raised In's by 10%, Ga's by 9% and Zn's by 4%. No value here is corrected for that. In five defects' cells with the usual potentials, a cutoff of 600 eV or four k-points moved an element's in r²SCAN by under 1% on average. No larger cell was tried, and no second code has repeated a film. Against seven measured couplings of Zn, Ga and O in crystalline oxides and hydroxides, r²SCAN's median miss was 20%, which misses our bar of 15%, LAK's 20% and HSE06's 18%. r²SCAN's were 20 to 26% too small at three Ga, 43% at the one Zn, and up to 17% too large at three O. With semicore potentials, which we tried afterwards, its median miss was 18%. We found none at In or H, or in a film."], "members": [{"r²SCAN": 275.0, "LAK": 274.0, "HSE06": 292.0}, {"member": "cell 1, site 154, In 14 (5 O)", "r²SCAN": 285.0, "LAK": 285.0, "HSE06": 302.0}, {"member": "cell 2, site 96, In 18 (5 O)", "note": "Its form lies over another that a wider search found at its site.", "LAK": 158.0, "HSE06": 169.0}, {"member": "cell 5, site 111, In 0 (5 O)", "note": "Its form leaves a lasting rearrangement of the film.", "r²SCAN": 233.0, "LAK": 231.0, "HSE06": 246.0}, {"member": "cell 6, site 146, In 18 (5 O)", "note": "Its form leaves a lasting rearrangement of the film.", "r²SCAN": 122.0, "HSE06": 128.0}]}, {"quantity": "the size of ¹¹⁵In's C_Q at a metal with a share of the trapped electrons at charge −1 (with two electrons trapped on metals), in MHz", "methods_and_checks": ["Plane-wave PAW DFT in VASP 6.6.1, with the potentials In_d, Ga_d_GW, Zn, O and H, at 450 eV, in a periodic amorphous cell of about 72 metal atoms, made self-consistent at the one k-point (¼, ¼, ¼). Each run begins with a rough one in PBEsol, which in a charged cell gives a BRMIX warning, as it starts from neutral atoms. Every run is a single point at a structure that r²SCAN relaxed in our DFT code, in a cell that a learned potential had quenched. A defect's structure is a minimum from a search about one site. It needn't be the lowest there, nor its charge the stable one. The cell has one defect for about 100 O, and a uniform background cancels any charge. Its O are matched to the perfect film's by the least movement, which also names any vacant site, and a distance from the defect is from the nearest of that site and its H. r²SCAN and LAK are meta-GGAs, and HSE06 is a screened hybrid. A quadrupole coupling, as NMR sees it, is C_Q = eQV_zz/h, where V_zz is the largest principal value in size of the electric field gradient at the nucleus, with the atoms at rest and no spin. η is that tensor's asymmetry, from 0 to 1, and near 1 the sign of C_Q means little. Q is 2.85783 for ²H, −25.58 for ¹⁷O, 772 for ¹¹⁵In, 107 for ⁷¹Ga and 122 for ⁶⁷Zn, in mb (Pyykkö, Mol. Phys. 116, 1328, 2018), the last good to 8%. The cores are frozen, so their polarisation is left out. The atoms described are any H, any hydroxyl's O, the nearest metal to any H on metal and, where electrons are trapped, the nearby metal or pair of metals whose spheres gain most s electrons in r²SCAN. Beside an H, those must also match the metals that hold the electrons in our DFT code. If that leaves no O or no metal, the most changed one is added, which is that within 4 Å whose 1s level the defect moves most, up or down. In, Ga and Zn count as bonded to O within 2.65, 2.35 and 2.5 Å, and to H within 2.45, 2.2 and 2.25, and H to O within 1.3. Against PySCF's r²SCAN with all electrons in 11 small molecules, the gradients at In, Ga and Zn were on average 10 to 12% too small with the usual potentials, and 2 to 4% with semicore ones, which free the next s and p shells. With either they were about 4% too small at O, and 3% too large at H. In four cells of amorphous InGaZnO₄, semicore potentials raised In's by 10%, Ga's by 9% and Zn's by 4%. No value here is corrected for that. In five defects' cells with the usual potentials, a cutoff of 600 eV or four k-points moved an element's in r²SCAN by under 1% on average. No larger cell was tried, and no second code has repeated a film. Against seven measured couplings of Zn, Ga and O in crystalline oxides and hydroxides, r²SCAN's median miss was 20%, which misses our bar of 15%, LAK's 20% and HSE06's 18%. r²SCAN's were 20 to 26% too small at three Ga, 43% at the one Zn, and up to 17% too large at three O. With semicore potentials, which we tried afterwards, its median miss was 18%. We found none at In or H, or in a film."], "members": [{"note": "Its form is shallow in r²SCAN, and may ionise in a larger cell. Its form lies over another that a wider search found at its site. Its form is of a sort that in HSE06 is almost never as stable as charge +1, except in Ga-rich films with no In.", "r²SCAN": 352.0, "LAK": 365.0, "HSE06": 375.0}, {"member": "cell 1, site 143, In 13 (5 O)", "note": "Its form is shallow in r²SCAN, and may ionise in a larger cell. Its form is of a sort that in HSE06 is almost never as stable as charge +1, except in Ga-rich films with no In.", "r²SCAN": 211.0, "LAK": 227.0, "HSE06": 232.0}, {"member": "cell 1, site 154, In 20 (4 O)", "note": "Its form is shallow in r²SCAN, and may ionise in a larger cell. Its form is of a sort that in HSE06 is almost never as stable as charge +1, except in Ga-rich films with no In.", "r²SCAN": 234.0, "LAK": 252.0, "HSE06": 257.0}, {"member": "cell 1, site 98, In 16 (3 O)", "note": "Its form leaves a lasting rearrangement of the film. Its form is of a sort that in HSE06 is almost never as stable as charge +1, except in Ga-rich films with no In.", "r²SCAN": 299.0, "LAK": 303.0, "HSE06": 316.0}, {"note": "Its form is shallow in r²SCAN, and may ionise in a larger cell. Its form leaves a lasting rearrangement of the film. Its form lies over another that a wider search found at its site. Its form is of a sort that in HSE06 is almost never as stable as charge +1, except in Ga-rich films with no In.", "r²SCAN": 224.0, "LAK": 225.0, "HSE06": 233.0}, {"note": "Its form is shallow in r²SCAN, and may ionise in a larger cell. Its form leaves a lasting rearrangement of the film. Its form lies over another that a wider search found at its site. Its form is of a sort that in HSE06 is almost never as stable as charge +1, except in Ga-rich films with no In.", "r²SCAN": 209.0, "LAK": 214.0, "HSE06": 223.0}, {"member": "cell 2, site 138, In 14 (4 O)", "note": "Its form is of a sort that in HSE06 is almost never as stable as charge +1, except in Ga-rich films with no In.", "r²SCAN": 381.0, "LAK": 389.0, "HSE06": 403.0}, {"member": "cell 2, site 94, In 1 (4 O)", "note": "Its form is shallow in r²SCAN, and may ionise in a larger cell. Its form leaves a lasting rearrangement of the film. Its form lies over another that a wider search found at its site. Its form is of a sort that in HSE06 is almost never as stable as charge +1, except in Ga-rich films with no In.", "r²SCAN": 235.0, "LAK": 257.0, "HSE06": 258.0}, {"member": "cell 2, site 96, In 14 (3 O)", "note": "Its form is of a sort that in HSE06 is almost never as stable as charge +1, except in Ga-rich films with no In.", "r²SCAN": 501.0, "LAK": 508.0, "HSE06": 527.0}, {"member": "cell 3, site 138, In 2 (5 O)", "note": "Its form is shallow in r²SCAN, and may ionise in a larger cell. Its form is of a sort that in HSE06 is almost never as stable as charge +1, except in Ga-rich films with no In.", "r²SCAN": 109.0, "HSE06": 123.0}, {"member": "cell 3, site 138, In 5 (4 O)", "note": "Its form is shallow in r²SCAN, and may ionise in a larger cell. Its form is of a sort that in HSE06 is almost never as stable as charge +1, except in Ga-rich films with no In.", "r²SCAN": 189.0, "LAK": 191.0, "HSE06": 197.0}, {"member": "cell 3, site 80, In 22 (4 O)", "note": "Its form is shallow in r²SCAN, and may ionise in a larger cell. Its form leaves a lasting rearrangement of the film. Its form is of a sort that in HSE06 is almost never as stable as charge +1, except in Ga-rich films with no In.", "r²SCAN": 147.0, "LAK": 155.0, "HSE06": 157.0}, {"member": "cell 3, site 97, In 13 (3 O)", "note": "Its form is shallow in r²SCAN, and may ionise in a larger cell. Its form leaves a lasting rearrangement of the film. Its form is of a sort that in HSE06 is almost never as stable as charge +1, except in Ga-rich films with no In.", "r²SCAN": 260.0, "LAK": 283.0, "HSE06": 280.0}, {"member": "cell 3, site 97, In 5 (4 O)", "note": "Its form is shallow in r²SCAN, and may ionise in a larger cell. Its form leaves a lasting rearrangement of the film. Its form is of a sort that in HSE06 is almost never as stable as charge +1, except in Ga-rich films with no In.", "r²SCAN": 322.0, "LAK": 336.0, "HSE06": 342.0}, {"member": "cell 4, site 141, In 0 (3 O)", "note": "Its form is shallow in r²SCAN, and may ionise in a larger cell. Its form leaves a lasting rearrangement of the film. Its form is of a sort that in HSE06 is almost never as stable as charge +1, except in Ga-rich films with no In.", "r²SCAN": 265.0, "LAK": 281.0, "HSE06": 286.0}, {"member": "cell 4, site 146, In 17 (4 O)", "note": "Its form is shallow in r²SCAN, and may ionise in a larger cell. Its form is of a sort that in HSE06 is almost never as stable as charge +1, except in Ga-rich films with no In.", "r²SCAN": 325.0, "LAK": 345.0, "HSE06": 355.0}, {"member": "cell 4, site 88, In 6 (3 O)", "note": "Its form is shallow in r²SCAN, and may ionise in a larger cell. Its form lies over another that a wider search found at its site. Its form is of a sort that in HSE06 is almost never as stable as charge +1, except in Ga-rich films with no In.", "r²SCAN": 342.0, "LAK": 351.0, "HSE06": 365.0}, {"member": "cell 5, site 111, In 8 (3 O)", "note": "Its form is shallow in r²SCAN, and may ionise in a larger cell. Its form leaves a lasting rearrangement of the film. Its form is of a sort that in HSE06 is almost never as stable as charge +1, except in Ga-rich films with no In.", "r²SCAN": 408.0, "LAK": 428.0, "HSE06": 448.0}, {"member": "cell 5, site 127, In 21 (3 O)", "note": "Its form is shallow in r²SCAN, and may ionise in a larger cell. Its form leaves a lasting rearrangement of the film. Its form is of a sort that in HSE06 is almost never as stable as charge +1, except in Ga-rich films with no In.", "r²SCAN": 436.0, "LAK": 451.0, "HSE06": 464.0}, {"member": "cell 5, site 74, In 12 (4 O)", "note": "Its form is shallow in r²SCAN, and may ionise in a larger cell. Its form leaves a lasting rearrangement of the film. Its form is of a sort that in HSE06 is almost never as stable as charge +1, except in Ga-rich films with no In.", "r²SCAN": 246.0, "LAK": 253.0, "HSE06": 266.0}, {"member": "cell 5, site 81, In 23 (3 O)", "note": "Its form is shallow in r²SCAN, and may ionise in a larger cell. Its form lies over another that a wider search found at its site. Its form is of a sort that in HSE06 is almost never as stable as charge +1, except in Ga-rich films with no In.", "r²SCAN": 290.0, "LAK": 304.0, "HSE06": 308.0}, {"member": "cell 5, site 81, from a search of the whole cell, In 18 (4 O)", "note": "Its form is shallow in r²SCAN, and may ionise in a larger cell. Its form leaves a lasting rearrangement of the film. Its form is of a sort that in HSE06 is almost never as stable as charge +1, except in Ga-rich films with no In.", "r²SCAN": 262.0, "LAK": 283.0, "HSE06": 286.0}, {"member": "cell 6, site 117, In 18 (3 O)", "note": "Its form is shallow in r²SCAN, and may ionise in a larger cell. Its form is of a sort that in HSE06 is almost never as stable as charge +1, except in Ga-rich films with no In.", "r²SCAN": 370.0, "LAK": 371.0, "HSE06": 388.0}, {"member": "cell 6, site 117, In 3 (4 O)", "note": "Its form is shallow in r²SCAN, and may ionise in a larger cell. Its form is of a sort that in HSE06 is almost never as stable as charge +1, except in Ga-rich films with no In.", "r²SCAN": 308.0, "LAK": 307.0, "HSE06": 324.0}, {"member": "cell 6, site 146, In 4 (3 O)", "note": "Its form leaves a lasting rearrangement of the film. Its form is of a sort that in HSE06 is almost never as stable as charge +1, except in Ga-rich films with no In.", "r²SCAN": 426.0, "LAK": 440.0, "HSE06": 451.0}, {"member": "cell 7, site 103, In 17 (5 O)", "note": "Its form is shallow in r²SCAN, and may ionise in a larger cell. Its form is of a sort that in HSE06 is almost never as stable as charge +1, except in Ga-rich films with no In.", "r²SCAN": 114.0, "LAK": 112.0, "HSE06": 120.0}, {"member": "cell 7, site 103, In 20 (3 O)", "note": "Its form is shallow in r²SCAN, and may ionise in a larger cell. Its form is of a sort that in HSE06 is almost never as stable as charge +1, except in Ga-rich films with no In.", "r²SCAN": 310.0, "LAK": 317.0, "HSE06": 329.0}, {"note": "Its form is shallow in r²SCAN, and may ionise in a larger cell. Its form leaves a lasting rearrangement of the film. Its form is of a sort that in HSE06 is almost never as stable as charge +1, except in Ga-rich films with no In."}, {"note": "Its form is shallow in r²SCAN, and may ionise in a larger cell. Its form leaves a lasting rearrangement of the film. Its form is of a sort that in HSE06 is almost never as stable as charge +1, except in Ga-rich films with no In."}, {"member": "cell 7, site 140, In 2 (4 O)", "note": "Its form is shallow in r²SCAN, and may ionise in a larger cell. Its form leaves a lasting rearrangement of the film. Its form is of a sort that in HSE06 is almost never as stable as charge +1, except in Ga-rich films with no In.", "r²SCAN": 103.0, "LAK": 110.0, "HSE06": 111.0}, {"member": "cell 7, site 140, In 8 (4 O)", "note": "Its form is shallow in r²SCAN, and may ionise in a larger cell. Its form leaves a lasting rearrangement of the film. Its form is of a sort that in HSE06 is almost never as stable as charge +1, except in Ga-rich films with no In.", "r²SCAN": 312.0, "LAK": 335.0, "HSE06": 342.0}, {"member": "cell 7, site 91, In 5 (3 O)", "note": "Its form leaves a lasting rearrangement of the film. Its form lies over another that a wider search found at its site. Its form is of a sort that in HSE06 is almost never as stable as charge +1, except in Ga-rich films with no In.", "r²SCAN": 183.0, "LAK": 196.0, "HSE06": 197.0}]}, {"quantity": "the size of ¹⁷O's C_Q at a hydroxyl's O at charge +1, in MHz", "methods_and_checks": ["Plane-wave PAW DFT in VASP 6.6.1, with the potentials In_d, Ga_d_GW, Zn, O and H, at 450 eV, in a periodic amorphous cell of about 72 metal atoms, made self-consistent at the one k-point (¼, ¼, ¼). Each run begins with a rough one in PBEsol, which in a charged cell gives a BRMIX warning, as it starts from neutral atoms. Every run is a single point at a structure that r²SCAN relaxed in our DFT code, in a cell that a learned potential had quenched. A defect's structure is a minimum from a search about one site. It needn't be the lowest there, nor its charge the stable one. The cell has one defect for about 100 O, and a uniform background cancels any charge. Its O are matched to the perfect film's by the least movement, which also names any vacant site, and a distance from the defect is from the nearest of that site and its H. r²SCAN and LAK are meta-GGAs, and HSE06 is a screened hybrid. A quadrupole coupling, as NMR sees it, is C_Q = eQV_zz/h, where V_zz is the largest principal value in size of the electric field gradient at the nucleus, with the atoms at rest and no spin. η is that tensor's asymmetry, from 0 to 1, and near 1 the sign of C_Q means little. Q is 2.85783 for ²H, −25.58 for ¹⁷O, 772 for ¹¹⁵In, 107 for ⁷¹Ga and 122 for ⁶⁷Zn, in mb (Pyykkö, Mol. Phys. 116, 1328, 2018), the last good to 8%. The cores are frozen, so their polarisation is left out. The atoms described are any H, any hydroxyl's O, the nearest metal to any H on metal and, where electrons are trapped, the nearby metal or pair of metals whose spheres gain most s electrons in r²SCAN. Beside an H, those must also match the metals that hold the electrons in our DFT code. If that leaves no O or no metal, the most changed one is added, which is that within 4 Å whose 1s level the defect moves most, up or down. In, Ga and Zn count as bonded to O within 2.65, 2.35 and 2.5 Å, and to H within 2.45, 2.2 and 2.25, and H to O within 1.3. Against PySCF's r²SCAN with all electrons in 11 small molecules, the gradients at In, Ga and Zn were on average 10 to 12% too small with the usual potentials, and 2 to 4% with semicore ones, which free the next s and p shells. With either they were about 4% too small at O, and 3% too large at H. In four cells of amorphous InGaZnO₄, semicore potentials raised In's by 10%, Ga's by 9% and Zn's by 4%. No value here is corrected for that. In five defects' cells with the usual potentials, a cutoff of 600 eV or four k-points moved an element's in r²SCAN by under 1% on average. No larger cell was tried, and no second code has repeated a film. Against seven measured couplings of Zn, Ga and O in crystalline oxides and hydroxides, r²SCAN's median miss was 20%, which misses our bar of 15%, LAK's 20% and HSE06's 18%. r²SCAN's were 20 to 26% too small at three Ga, 43% at the one Zn, and up to 17% too large at three O. With semicore potentials, which we tried afterwards, its median miss was 18%. We found none at In or H, or in a film."], "members": [{"r²SCAN": 5.81, "LAK": 6.15, "HSE06": 5.79}, {"member": "cell 1, site 143, O 141 (In2)", "r²SCAN": 6.27, "LAK": 6.05, "HSE06": 6.5}, {"member": "cell 1, site 154, O 154 (In2Zn)", "r²SCAN": 6.76, "LAK": 7.14, "HSE06": 6.75}, {"member": "cell 1, site 98, O 74 (InZn3)", "note": "Its form lies over another that a wider search found at its site.", "r²SCAN": 6.1, "LAK": 6.52, "HSE06": 6.09}, {"member": "cell 2, site 138, O 106 (Zn3)", "note": "Its form relaxes to another structure in HSE06.", "r²SCAN": 2.92, "LAK": 3.09, "HSE06": 3.03}, {"member": "cell 2, site 94, O 99 (InZn2)", "note": "Its form leaves a lasting rearrangement of the film.", "r²SCAN": 4.68, "LAK": 4.94, "HSE06": 4.73}, {"member": "cell 2, site 96, O 105 (In2Zn)", "note": "Its form lies over another that a wider search found at its site.", "r²SCAN": 4.19, "LAK": 4.38, "HSE06": 4.27}, {"member": "cell 3, site 136, O 74 (InZn2)", "r²SCAN": 5.59, "LAK": 5.96, "HSE06": 5.6}, {"member": "cell 3, site 138, O 151 (Zn3)", "r²SCAN": 7.16, "LAK": 7.44, "HSE06": 7.22}, {"member": "cell 3, site 80, O 105 (Zn3)", "r²SCAN": 5.05, "LAK": 5.45, "HSE06": 5.05}, {"member": "cell 3, site 97, O 120 (InZn2)", "note": "Its form lies over another that a wider search found at its site.", "r²SCAN": 5.89, "LAK": 6.16, "HSE06": 5.96}, {"member": "cell 4, site 102, O 107 (InZn2)", "r²SCAN": 5.77, "LAK": 6.13, "HSE06": 5.77}, {"member": "cell 4, site 141, O 89 (In2)", "r²SCAN": 5.15, "LAK": 5.0, "HSE06": 5.34}, {"member": "cell 4, site 146, O 154 (InZn2)", "r²SCAN": 4.5, "LAK": 4.79, "HSE06": 4.56}, {"member": "cell 4, site 88, O 132 (In2Zn)", "r²SCAN": 6.17, "LAK": 6.5, "HSE06": 6.17}, {"member": "cell 5, site 111, O 111 (InZn2)", "note": "Its form leaves a lasting rearrangement of the film.", "r²SCAN": 2.27, "LAK": 2.67, "HSE06": 2.26}, {"member": "cell 5, site 127, O 91 (InZn2)", "note": "Its form lies over another that a wider search found at its site.", "r²SCAN": 6.39, "LAK": 6.75, "HSE06": 6.45}, {"member": "cell 5, site 74, O 139 (In2Zn)", "r²SCAN": 4.2, "LAK": 4.58, "HSE06": 4.17}, {"member": "cell 6, site 117, O 110 (In2)", "r²SCAN": 5.22, "LAK": 5.3, "HSE06": 5.38}, {"member": "cell 6, site 130, O 130 (Zn3)", "r²SCAN": 3.35, "LAK": 3.6, "HSE06": 3.4}, {"member": "cell 6, site 135, O 78 (Zn3)", "r²SCAN": 2.44, "LAK": 2.73, "HSE06": 2.46}, {"member": "cell 6, site 146, O 93 (In3)", "note": "Its form leaves a lasting rearrangement of the film.", "r²SCAN": 5.25, "LAK": 5.63, "HSE06": 5.19}, {"member": "cell 7, site 103, O 88 (InZn)", "note": "Its form leaves a lasting rearrangement of the film.", "r²SCAN": 4.14, "LAK": 4.38, "HSE06": 4.19}, {"r²SCAN": 4.46, "LAK": 4.75, "HSE06": 4.54}, {"member": "cell 7, site 140, O 79 (InZn2)", "note": "Its form leaves a lasting rearrangement of the film.", "r²SCAN": 6.52, "LAK": 6.9, "HSE06": 6.54}]}, {"quantity": "the size of ¹⁷O's C_Q at the most changed O within 4 Å at charge −1, in MHz", "methods_and_checks": ["Plane-wave PAW DFT in VASP 6.6.1, with the potentials In_d, Ga_d_GW, Zn, O and H, at 450 eV, in a periodic amorphous cell of about 72 metal atoms, made self-consistent at the one k-point (¼, ¼, ¼). Each run begins with a rough one in PBEsol, which in a charged cell gives a BRMIX warning, as it starts from neutral atoms. Every run is a single point at a structure that r²SCAN relaxed in our DFT code, in a cell that a learned potential had quenched. A defect's structure is a minimum from a search about one site. It needn't be the lowest there, nor its charge the stable one. The cell has one defect for about 100 O, and a uniform background cancels any charge. Its O are matched to the perfect film's by the least movement, which also names any vacant site, and a distance from the defect is from the nearest of that site and its H. r²SCAN and LAK are meta-GGAs, and HSE06 is a screened hybrid. A quadrupole coupling, as NMR sees it, is C_Q = eQV_zz/h, where V_zz is the largest principal value in size of the electric field gradient at the nucleus, with the atoms at rest and no spin. η is that tensor's asymmetry, from 0 to 1, and near 1 the sign of C_Q means little. Q is 2.85783 for ²H, −25.58 for ¹⁷O, 772 for ¹¹⁵In, 107 for ⁷¹Ga and 122 for ⁶⁷Zn, in mb (Pyykkö, Mol. Phys. 116, 1328, 2018), the last good to 8%. The cores are frozen, so their polarisation is left out. The atoms described are any H, any hydroxyl's O, the nearest metal to any H on metal and, where electrons are trapped, the nearby metal or pair of metals whose spheres gain most s electrons in r²SCAN. Beside an H, those must also match the metals that hold the electrons in our DFT code. If that leaves no O or no metal, the most changed one is added, which is that within 4 Å whose 1s level the defect moves most, up or down. In, Ga and Zn count as bonded to O within 2.65, 2.35 and 2.5 Å, and to H within 2.45, 2.2 and 2.25, and H to O within 1.3. Against PySCF's r²SCAN with all electrons in 11 small molecules, the gradients at In, Ga and Zn were on average 10 to 12% too small with the usual potentials, and 2 to 4% with semicore ones, which free the next s and p shells. With either they were about 4% too small at O, and 3% too large at H. In four cells of amorphous InGaZnO₄, semicore potentials raised In's by 10%, Ga's by 9% and Zn's by 4%. No value here is corrected for that. In five defects' cells with the usual potentials, a cutoff of 600 eV or four k-points moved an element's in r²SCAN by under 1% on average. No larger cell was tried, and no second code has repeated a film. Against seven measured couplings of Zn, Ga and O in crystalline oxides and hydroxides, r²SCAN's median miss was 20%, which misses our bar of 15%, LAK's 20% and HSE06's 18%. r²SCAN's were 20 to 26% too small at three Ga, 43% at the one Zn, and up to 17% too large at three O. With semicore potentials, which we tried afterwards, its median miss was 18%. We found none at In or H, or in a film."], "members": [{"note": "Its form leaves a lasting rearrangement of the film. Its form is of a sort that usually isn't the lowest at this charge.", "r²SCAN": 2.81, "LAK": 2.61, "HSE06": 2.96}, {"member": "cell 1, site 143, O 128 (In2Zn2)", "note": "Its form is of a sort that usually isn't the lowest at this charge.", "r²SCAN": 1.87, "LAK": 1.78, "HSE06": 1.97}, {"member": "cell 1, site 154, O 126 (In2Zn2)", "note": "Its form is shallow in r²SCAN, and may ionise in a larger cell. Its form is of a sort that usually isn't the lowest at this charge.", "r²SCAN": 3.68, "LAK": 3.39, "HSE06": 4.08}, {"member": "cell 1, site 98, O 98 (In4)", "note": "Its form is of a sort that usually isn't the lowest at this charge.", "r²SCAN": 2.58, "LAK": 2.43, "HSE06": 2.71}, {"note": "Its form leaves a lasting rearrangement of the film. Its form is of a sort that usually isn't the lowest at this charge. Its form relaxes to another structure in HSE06.", "r²SCAN": 2.75, "LAK": 2.58, "HSE06": 2.98}, {"member": "cell 2, site 138, O 138 (InZn3)", "note": "Its form is of a sort that usually isn't the lowest at this charge. Its form relaxes to another structure in HSE06.", "r²SCAN": 1.07, "LAK": 1.05, "HSE06": 1.12}, {"member": "cell 2, site 94, O 73 (InZn3)", "note": "Its form leaves a lasting rearrangement of the film. Its form is of a sort that usually isn't the lowest at this charge.", "r²SCAN": 2.03, "LAK": 1.92, "HSE06": 2.18}, {"member": "cell 2, site 96, O 135 (In2Zn2)", "note": "Its form is of a sort that usually isn't the lowest at this charge.", "r²SCAN": 4.87, "LAK": 4.54, "HSE06": 5.13}, {"member": "cell 3, site 136, O 147 (In2Zn2)", "note": "Its form is of a sort that usually isn't the lowest at this charge.", "r²SCAN": 1.6, "LAK": 1.54, "HSE06": 1.6}, {"member": "cell 3, site 138, O 78 (In4)", "note": "Its form is of a sort that usually isn't the lowest at this charge.", "r²SCAN": 2.72, "LAK": 2.68, "HSE06": 2.84}, {"note": "Its form leaves a lasting rearrangement of the film. Its form is of a sort that usually isn't the lowest at this charge.", "r²SCAN": 2.16, "LAK": 2.14, "HSE06": 2.16}, {"member": "cell 3, site 97, O 97 (In2Zn2)", "note": "Its form is of a sort that usually isn't the lowest at this charge.", "r²SCAN": 2.43, "LAK": 2.22, "HSE06": 2.68}, {"member": "cell 4, site 102, O 140 (In2Zn2)", "note": "Its form is of a sort that usually isn't the lowest at this charge.", "r²SCAN": 3.51, "LAK": 3.37, "HSE06": 3.64}, {"member": "cell 4, site 141, O 94 (InZn3)", "note": "Its form leaves a lasting rearrangement of the film. Its form is of a sort that usually isn't the lowest at this charge.", "r²SCAN": 1.91, "LAK": 1.84, "HSE06": 2.06}, {"member": "cell 4, site 146, O 142 (InZn3)", "note": "Its form is of a sort that usually isn't the lowest at this charge.", "r²SCAN": 3.0, "LAK": 2.91, "HSE06": 3.12}, {"member": "cell 4, site 88, O 113 (In2Zn)", "note": "Its form is of a sort that usually isn't the lowest at this charge.", "r²SCAN": 4.34, "LAK": 4.05, "HSE06": 4.55}, {"member": "cell 5, site 111, O 136 (In2Zn2)", "note": "Its form is of a sort that usually isn't the lowest at this charge.", "r²SCAN": 1.51, "LAK": 1.43, "HSE06": 1.56}, {"member": "cell 5, site 127, O 102 (InZn3)", "note": "Its form leaves a lasting rearrangement of the film. Its form is of a sort that usually isn't the lowest at this charge.", "r²SCAN": 1.51, "LAK": 1.49, "HSE06": 1.55}, {"member": "cell 5, site 74, O 84 (In3)", "note": "Its form is of a sort that usually isn't the lowest at this charge.", "r²SCAN": 6.01, "LAK": 5.68, "HSE06": 6.35}, {"member": "cell 5, site 81, O 88 (In2Zn2)", "note": "Its form is shallow in r²SCAN, and may ionise in a larger cell. Its form is of a sort that usually isn't the lowest at this charge.", "r²SCAN": 3.72, "LAK": 3.46, "HSE06": 4.02}, {"member": "cell 6, site 117, O 84 (In3)", "note": "Its form leaves a lasting rearrangement of the film. Its form is of a sort that usually isn't the lowest at this charge.", "r²SCAN": 4.85, "LAK": 4.39, "HSE06": 5.17}, {"member": "cell 6, site 130, O 127 (In2Zn2)", "note": "Its form is of a sort that usually isn't the lowest at this charge.", "r²SCAN": 2.3, "LAK": 2.17, "HSE06": 2.45}, {"member": "cell 6, site 135, O 135 (InZn2)", "note": "Its form is of a sort that usually isn't the lowest at this charge.", "r²SCAN": 3.71, "LAK": 3.42, "HSE06": 3.92}, {"member": "cell 6, site 146, O 93 (In3)", "note": "Its form is of a sort that usually isn't the lowest at this charge.", "r²SCAN": 5.63, "LAK": 5.31, "HSE06": 5.89}, {"member": "cell 7, site 103, O 103 (In3Zn)", "note": "Its form leaves a lasting rearrangement of the film. Its form is of a sort that usually isn't the lowest at this charge.", "r²SCAN": 1.4, "LAK": 1.33, "HSE06": 1.48}, {"note": "Its form is of a sort that usually isn't the lowest at this charge.", "r²SCAN": 2.74, "LAK": 2.67, "HSE06": 2.88}, {"member": "cell 7, site 140, O 112 (InZn3)", "note": "Its form is of a sort that usually isn't the lowest at this charge.", "r²SCAN": 4.79, "LAK": 4.56, "HSE06": 4.94}, {"note": "Its form is of a sort that usually isn't the lowest at this charge.", "r²SCAN": 2.66, "LAK": 2.54, "HSE06": 2.76}], "agreement": {"margin": 0.02, "all methods": {"on_each_member's_sign": {"agree": 28, "disagree": 0}, "on_each_pair's_order": {"agree": 363, "disagree": 8, "too_close_to_tell": 7}}, "LAK against r²SCAN": {"on_each_member's_sign": {"agree": 28, "disagree": 0}, "on_each_pair's_order": {"agree": 367, "disagree": 4, "too_close_to_tell": 7}, "mean_difference": -0.166, "mean_absolute_difference_as_percent_of_the_mean_size": 5.5, "mean_absolute_difference_in_changes_between_members_as_percent_of_their_mean_size": 8.8}, "HSE06 against r²SCAN": {"on_each_member's_sign": {"agree": 28, "disagree": 0}, "on_each_pair's_order": {"agree": 369, "disagree": 2, "too_close_to_tell": 7}, "mean_difference": 0.164, "mean_absolute_difference_as_percent_of_the_mean_size": 5.5, "mean_absolute_difference_in_changes_between_members_as_percent_of_their_mean_size": 7.7}}}, {"quantity": "the size of ¹⁷O's C_Q at a hydroxyl's O at charge −1 (with two electrons trapped on metals), in MHz", "methods_and_checks": ["Plane-wave PAW DFT in VASP 6.6.1, with the potentials In_d, Ga_d_GW, Zn, O and H, at 450 eV, in a periodic amorphous cell of about 72 metal atoms, made self-consistent at the one k-point (¼, ¼, ¼). Each run begins with a rough one in PBEsol, which in a charged cell gives a BRMIX warning, as it starts from neutral atoms. Every run is a single point at a structure that r²SCAN relaxed in our DFT code, in a cell that a learned potential had quenched. A defect's structure is a minimum from a search about one site. It needn't be the lowest there, nor its charge the stable one. The cell has one defect for about 100 O, and a uniform background cancels any charge. Its O are matched to the perfect film's by the least movement, which also names any vacant site, and a distance from the defect is from the nearest of that site and its H. r²SCAN and LAK are meta-GGAs, and HSE06 is a screened hybrid. A quadrupole coupling, as NMR sees it, is C_Q = eQV_zz/h, where V_zz is the largest principal value in size of the electric field gradient at the nucleus, with the atoms at rest and no spin. η is that tensor's asymmetry, from 0 to 1, and near 1 the sign of C_Q means little. Q is 2.85783 for ²H, −25.58 for ¹⁷O, 772 for ¹¹⁵In, 107 for ⁷¹Ga and 122 for ⁶⁷Zn, in mb (Pyykkö, Mol. Phys. 116, 1328, 2018), the last good to 8%. The cores are frozen, so their polarisation is left out. The atoms described are any H, any hydroxyl's O, the nearest metal to any H on metal and, where electrons are trapped, the nearby metal or pair of metals whose spheres gain most s electrons in r²SCAN. Beside an H, those must also match the metals that hold the electrons in our DFT code. If that leaves no O or no metal, the most changed one is added, which is that within 4 Å whose 1s level the defect moves most, up or down. In, Ga and Zn count as bonded to O within 2.65, 2.35 and 2.5 Å, and to H within 2.45, 2.2 and 2.25, and H to O within 1.3. Against PySCF's r²SCAN with all electrons in 11 small molecules, the gradients at In, Ga and Zn were on average 10 to 12% too small with the usual potentials, and 2 to 4% with semicore ones, which free the next s and p shells. With either they were about 4% too small at O, and 3% too large at H. In four cells of amorphous InGaZnO₄, semicore potentials raised In's by 10%, Ga's by 9% and Zn's by 4%. No value here is corrected for that. In five defects' cells with the usual potentials, a cutoff of 600 eV or four k-points moved an element's in r²SCAN by under 1% on average. No larger cell was tried, and no second code has repeated a film. Against seven measured couplings of Zn, Ga and O in crystalline oxides and hydroxides, r²SCAN's median miss was 20%, which misses our bar of 15%, LAK's 20% and HSE06's 18%. r²SCAN's were 20 to 26% too small at three Ga, 43% at the one Zn, and up to 17% too large at three O. With semicore potentials, which we tried afterwards, its median miss was 18%. We found none at In or H, or in a film."], "members": [{"note": "Its form is shallow in r²SCAN, and may ionise in a larger cell. Its form lies over another that a wider search found at its site. Its form is of a sort that in HSE06 is almost never as stable as charge +1, except in Ga-rich films with no In.", "r²SCAN": 6.58, "LAK": 6.92, "HSE06": 6.59}, {"member": "cell 1, site 143, O 149 (InZn)", "note": "Its form is shallow in r²SCAN, and may ionise in a larger cell. Its form is of a sort that in HSE06 is almost never as stable as charge +1, except in Ga-rich films with no In.", "r²SCAN": 5.83, "LAK": 5.88, "HSE06": 6.02}, {"member": "cell 1, site 154, O 72 (Zn3)", "note": "Its form is shallow in r²SCAN, and may ionise in a larger cell. Its form is of a sort that in HSE06 is almost never as stable as charge +1, except in Ga-rich films with no In.", "r²SCAN": 4.94, "LAK": 5.3, "HSE06": 5.06}, {"member": "cell 1, site 98, O 132 (In3)", "note": "Its form leaves a lasting rearrangement of the film. Its form is of a sort that in HSE06 is almost never as stable as charge +1, except in Ga-rich films with no In.", "r²SCAN": 4.07, "LAK": 4.35, "HSE06": 4.06}, {"note": "Its form is shallow in r²SCAN, and may ionise in a larger cell. Its form leaves a lasting rearrangement of the film. Its form lies over another that a wider search found at its site. Its form is of a sort that in HSE06 is almost never as stable as charge +1, except in Ga-rich films with no In.", "r²SCAN": 5.64, "LAK": 5.99, "HSE06": 5.66}, {"member": "cell 2, site 138, O 117 (Zn3)", "note": "Its form is of a sort that in HSE06 is almost never as stable as charge +1, except in Ga-rich films with no In.", "r²SCAN": 6.55, "LAK": 6.74, "HSE06": 6.61}, {"member": "cell 2, site 94, O 99 (InZn2)", "note": "Its form is shallow in r²SCAN, and may ionise in a larger cell. Its form leaves a lasting rearrangement of the film. Its form lies over another that a wider search found at its site. Its form is of a sort that in HSE06 is almost never as stable as charge +1, except in Ga-rich films with no In.", "r²SCAN": 6.12, "LAK": 6.37, "HSE06": 6.17}, {"member": "cell 2, site 96, O 98 (Zn2)", "note": "Its form is of a sort that in HSE06 is almost never as stable as charge +1, except in Ga-rich films with no In.", "r²SCAN": 3.56, "LAK": 3.69, "HSE06": 3.74}, {"member": "cell 3, site 136, O 86 (InZn)", "note": "Its form is shallow in r²SCAN, and may ionise in a larger cell. Its form leaves a lasting rearrangement of the film. Its form is of a sort that in HSE06 is almost never as stable as charge +1, except in Ga-rich films with no In.", "r²SCAN": 6.1, "LAK": 6.44, "HSE06": 6.12}, {"member": "cell 3, site 138, O 125 (In2Zn)", "note": "Its form is shallow in r²SCAN, and may ionise in a larger cell. Its form is of a sort that in HSE06 is almost never as stable as charge +1, except in Ga-rich films with no In.", "r²SCAN": 5.57, "LAK": 5.87, "HSE06": 5.62}, {"member": "cell 3, site 80, O 118 (Zn3)", "note": "Its form is shallow in r²SCAN, and may ionise in a larger cell. Its form leaves a lasting rearrangement of the film. Its form is of a sort that in HSE06 is almost never as stable as charge +1, except in Ga-rich films with no In.", "r²SCAN": 3.67, "LAK": 3.97, "HSE06": 3.7}, {"member": "cell 3, site 97, O 120 (Zn2)", "note": "Its form is shallow in r²SCAN, and may ionise in a larger cell. Its form leaves a lasting rearrangement of the film. Its form is of a sort that in HSE06 is almost never as stable as charge +1, except in Ga-rich films with no In.", "r²SCAN": 7.54, "LAK": 7.83, "HSE06": 7.56}, {"member": "cell 4, site 102, O 107 (InZn2)", "note": "Its form is shallow in r²SCAN, and may ionise in a larger cell. Its form leaves a lasting rearrangement of the film. Its form is of a sort that in HSE06 is almost never as stable as charge +1, except in Ga-rich films with no In.", "r²SCAN": 6.01, "LAK": 6.32, "HSE06": 6.05}, {"member": "cell 4, site 141, O 103 (Zn3)", "note": "Its form is shallow in r²SCAN, and may ionise in a larger cell. Its form leaves a lasting rearrangement of the film. Its form is of a sort that in HSE06 is almost never as stable as charge +1, except in Ga-rich films with no In.", "r²SCAN": 6.3, "LAK": 6.64}, {"member": "cell 4, site 146, O 92 (In2Zn)", "note": "Its form is shallow in r²SCAN, and may ionise in a larger cell. Its form is of a sort that in HSE06 is almost never as stable as charge +1, except in Ga-rich films with no In.", "r²SCAN": 4.58, "LAK": 5.0, "HSE06": 4.59}, {"member": "cell 4, site 88, O 132 (InZn2)", "note": "Its form is shallow in r²SCAN, and may ionise in a larger cell. Its form lies over another that a wider search found at its site. Its form is of a sort that in HSE06 is almost never as stable as charge +1, except in Ga-rich films with no In.", "r²SCAN": 7.2, "LAK": 7.43, "HSE06": 7.24}, {"member": "cell 5, site 111, O 113 (InZn2)", "note": "Its form is shallow in r²SCAN, and may ionise in a larger cell. Its form leaves a lasting rearrangement of the film. Its form is of a sort that in HSE06 is almost never as stable as charge +1, except in Ga-rich films with no In.", "r²SCAN": 4.08, "LAK": 4.31, "HSE06": 4.11}, {"member": "cell 5, site 127, O 116 (Zn2)", "note": "Its form is shallow in r²SCAN, and may ionise in a larger cell. Its form leaves a lasting rearrangement of the film. Its form is of a sort that in HSE06 is almost never as stable as charge +1, except in Ga-rich films with no In.", "r²SCAN": 5.44, "LAK": 5.83, "HSE06": 5.53}, {"member": "cell 5, site 74, O 74 (InZn)", "note": "Its form is shallow in r²SCAN, and may ionise in a larger cell. Its form leaves a lasting rearrangement of the film. Its form is of a sort that in HSE06 is almost never as stable as charge +1, except in Ga-rich films with no In.", "r²SCAN": 5.27, "LAK": 5.56, "HSE06": 5.31}, {"member": "cell 5, site 81, O 88 (InZn2)", "note": "Its form is shallow in r²SCAN, and may ionise in a larger cell. Its form lies over another that a wider search found at its site. Its form is of a sort that in HSE06 is almost never as stable as charge +1, except in Ga-rich films with no In.", "r²SCAN": 5.78, "LAK": 6.04, "HSE06": 5.75}, {"member": "cell 5, site 81, from a search of the whole cell, O 139 (In2Zn)", "note": "Its form is shallow in r²SCAN, and may ionise in a larger cell. Its form leaves a lasting rearrangement of the film. Its form is of a sort that in HSE06 is almost never as stable as charge +1, except in Ga-rich films with no In.", "r²SCAN": 2.88, "LAK": 3.26, "HSE06": 2.9}, {"member": "cell 6, site 117, O 153 (InZn2)", "note": "Its form is shallow in r²SCAN, and may ionise in a larger cell. Its form is of a sort that in HSE06 is almost never as stable as charge +1, except in Ga-rich films with no In.", "r²SCAN": 3.95, "LAK": 4.29, "HSE06": 3.98}, {"member": "cell 6, site 130, O 112 (In2Zn)", "note": "Its form is shallow in r²SCAN, and may ionise in a larger cell. Its form lies over another that a wider search found at its site. Its form is of a sort that in HSE06 is almost never as stable as charge +1, except in Ga-rich films with no In.", "r²SCAN": 5.07, "LAK": 5.3, "HSE06": 5.12}, {"member": "cell 6, site 135, O 76 (Zn3)", "note": "Its form is shallow in r²SCAN, and may ionise in a larger cell. Its form leaves a lasting rearrangement of the film. Its form is of a sort that in HSE06 is almost never as stable as charge +1, except in Ga-rich films with no In.", "r²SCAN": 5.89, "LAK": 6.24, "HSE06": 5.96}, {"member": "cell 6, site 146, O 111 (In2)", "note": "Its form leaves a lasting rearrangement of the film. Its form is of a sort that in HSE06 is almost never as stable as charge +1, except in Ga-rich films with no In.", "r²SCAN": 7.12, "LAK": 7.45}, {"member": "cell 7, site 103, O 74 (InZn2)", "note": "Its form is shallow in r²SCAN, and may ionise in a larger cell. Its form is of a sort that in HSE06 is almost never as stable as charge +1, except in Ga-rich films with no In.", "r²SCAN": 6.35, "LAK": 6.76, "HSE06": 6.37}, {"note": "Its form is shallow in r²SCAN, and may ionise in a larger cell. Its form leaves a lasting rearrangement of the film. Its form is of a sort that in HSE06 is almost never as stable as charge +1, except in Ga-rich films with no In."}, {"member": "cell 7, site 140, O 104 (Zn3)", "note": "Its form is shallow in r²SCAN, and may ionise in a larger cell. Its form leaves a lasting rearrangement of the film. Its form is of a sort that in HSE06 is almost never as stable as charge +1, except in Ga-rich films with no In.", "r²SCAN": 6.78, "LAK": 7.11, "HSE06": 6.83}, {"member": "cell 7, site 91, O 145 (InZn2)", "note": "Its form leaves a lasting rearrangement of the film. Its form lies over another that a wider search found at its site. Its form is of a sort that in HSE06 is almost never as stable as charge +1, except in Ga-rich films with no In.", "r²SCAN": 4.58, "LAK": 4.91, "HSE06": 4.59}]}, {"quantity": "the size of ⁶⁷Zn's C_Q at a metal with a share of the trapped electrons at charge −1 (with two electrons trapped on metals), in MHz", "methods_and_checks": ["Plane-wave PAW DFT in VASP 6.6.1, with the potentials In_d, Ga_d_GW, Zn, O and H, at 450 eV, in a periodic amorphous cell of about 72 metal atoms, made self-consistent at the one k-point (¼, ¼, ¼). Each run begins with a rough one in PBEsol, which in a charged cell gives a BRMIX warning, as it starts from neutral atoms. Every run is a single point at a structure that r²SCAN relaxed in our DFT code, in a cell that a learned potential had quenched. A defect's structure is a minimum from a search about one site. It needn't be the lowest there, nor its charge the stable one. The cell has one defect for about 100 O, and a uniform background cancels any charge. Its O are matched to the perfect film's by the least movement, which also names any vacant site, and a distance from the defect is from the nearest of that site and its H. r²SCAN and LAK are meta-GGAs, and HSE06 is a screened hybrid. A quadrupole coupling, as NMR sees it, is C_Q = eQV_zz/h, where V_zz is the largest principal value in size of the electric field gradient at the nucleus, with the atoms at rest and no spin. η is that tensor's asymmetry, from 0 to 1, and near 1 the sign of C_Q means little. Q is 2.85783 for ²H, −25.58 for ¹⁷O, 772 for ¹¹⁵In, 107 for ⁷¹Ga and 122 for ⁶⁷Zn, in mb (Pyykkö, Mol. Phys. 116, 1328, 2018), the last good to 8%. The cores are frozen, so their polarisation is left out. The atoms described are any H, any hydroxyl's O, the nearest metal to any H on metal and, where electrons are trapped, the nearby metal or pair of metals whose spheres gain most s electrons in r²SCAN. Beside an H, those must also match the metals that hold the electrons in our DFT code. If that leaves no O or no metal, the most changed one is added, which is that within 4 Å whose 1s level the defect moves most, up or down. In, Ga and Zn count as bonded to O within 2.65, 2.35 and 2.5 Å, and to H within 2.45, 2.2 and 2.25, and H to O within 1.3. Against PySCF's r²SCAN with all electrons in 11 small molecules, the gradients at In, Ga and Zn were on average 10 to 12% too small with the usual potentials, and 2 to 4% with semicore ones, which free the next s and p shells. With either they were about 4% too small at O, and 3% too large at H. In four cells of amorphous InGaZnO₄, semicore potentials raised In's by 10%, Ga's by 9% and Zn's by 4%. No value here is corrected for that. In five defects' cells with the usual potentials, a cutoff of 600 eV or four k-points moved an element's in r²SCAN by under 1% on average. No larger cell was tried, and no second code has repeated a film. Against seven measured couplings of Zn, Ga and O in crystalline oxides and hydroxides, r²SCAN's median miss was 20%, which misses our bar of 15%, LAK's 20% and HSE06's 18%. r²SCAN's were 20 to 26% too small at three Ga, 43% at the one Zn, and up to 17% too large at three O. With semicore potentials, which we tried afterwards, its median miss was 18%. We found none at In or H, or in a film."], "members": [{"note": "Its form is shallow in r²SCAN, and may ionise in a larger cell. Its form lies over another that a wider search found at its site. Its form is of a sort that in HSE06 is almost never as stable as charge +1, except in Ga-rich films with no In.", "r²SCAN": 17.8, "LAK": 18.7, "HSE06": 18.8}, {"member": "cell 1, site 143, Zn 53 (3 O)", "note": "Its form is shallow in r²SCAN, and may ionise in a larger cell. Its form is of a sort that in HSE06 is almost never as stable as charge +1, except in Ga-rich films with no In.", "r²SCAN": 16.2, "LAK": 16.2, "HSE06": 16.3}, {"member": "cell 1, site 154, Zn 33 (3 O)", "note": "Its form is shallow in r²SCAN, and may ionise in a larger cell. Its form is of a sort that in HSE06 is almost never as stable as charge +1, except in Ga-rich films with no In.", "r²SCAN": 22.9, "LAK": 23.5, "HSE06": 23.4}, {"member": "cell 2, site 96, Zn 53 (3 O)", "note": "Its form is of a sort that in HSE06 is almost never as stable as charge +1, except in Ga-rich films with no In.", "r²SCAN": 14.8, "LAK": 15.6, "HSE06": 15.6}, {"member": "cell 3, site 136, Zn 29 (3 O)", "note": "Its form is shallow in r²SCAN, and may ionise in a larger cell. Its form leaves a lasting rearrangement of the film. Its form is of a sort that in HSE06 is almost never as stable as charge +1, except in Ga-rich films with no In.", "r²SCAN": 12.0, "LAK": 13.0, "HSE06": 13.3}, {"member": "cell 3, site 136, Zn 43 (3 O)", "note": "Its form is shallow in r²SCAN, and may ionise in a larger cell. Its form leaves a lasting rearrangement of the film. Its form is of a sort that in HSE06 is almost never as stable as charge +1, except in Ga-rich films with no In.", "r²SCAN": 19.5, "LAK": 20.2, "HSE06": 20.4}, {"member": "cell 4, site 102, Zn 40 (2 O)", "note": "Its form is shallow in r²SCAN, and may ionise in a larger cell. Its form leaves a lasting rearrangement of the film. Its form is of a sort that in HSE06 is almost never as stable as charge +1, except in Ga-rich films with no In.", "r²SCAN": 41.1, "LAK": 42.1, "HSE06": 42.4}, {"member": "cell 4, site 102, Zn 53 (3 O)", "note": "Its form is shallow in r²SCAN, and may ionise in a larger cell. Its form leaves a lasting rearrangement of the film. Its form is of a sort that in HSE06 is almost never as stable as charge +1, except in Ga-rich films with no In.", "r²SCAN": 18.9, "LAK": 19.1, "HSE06": 19.7}, {"member": "cell 5, site 111, Zn 29 (3 O)", "note": "Its form is shallow in r²SCAN, and may ionise in a larger cell. Its form leaves a lasting rearrangement of the film. Its form is of a sort that in HSE06 is almost never as stable as charge +1, except in Ga-rich films with no In.", "r²SCAN": 20.8, "LAK": 20.5, "HSE06": 21.0}, {"member": "cell 5, site 81, from a search of the whole cell, Zn 35 (3 O)", "note": "Its form is shallow in r²SCAN, and may ionise in a larger cell. Its form leaves a lasting rearrangement of the film. Its form is of a sort that in HSE06 is almost never as stable as charge +1, except in Ga-rich films with no In.", "r²SCAN": 13.6, "LAK": 13.0, "HSE06": 13.1}, {"member": "cell 6, site 130, Zn 63 (3 O)", "note": "Its form is shallow in r²SCAN, and may ionise in a larger cell. Its form lies over another that a wider search found at its site. Its form is of a sort that in HSE06 is almost never as stable as charge +1, except in Ga-rich films with no In.", "r²SCAN": 19.9, "LAK": 20.7, "HSE06": 21.9}, {"member": "cell 6, site 130, Zn 68 (3 O)", "note": "Its form is shallow in r²SCAN, and may ionise in a larger cell. Its form lies over another that a wider search found at its site. Its form is of a sort that in HSE06 is almost never as stable as charge +1, except in Ga-rich films with no In.", "r²SCAN": 22.9, "LAK": 23.6, "HSE06": 24.5}, {"member": "cell 6, site 135, Zn 27 (3 O)", "note": "Its form is shallow in r²SCAN, and may ionise in a larger cell. Its form leaves a lasting rearrangement of the film. Its form is of a sort that in HSE06 is almost never as stable as charge +1, except in Ga-rich films with no In.", "r²SCAN": 24.0, "LAK": 24.6, "HSE06": 24.6}, {"member": "cell 6, site 135, Zn 50 (3 O)", "note": "Its form is shallow in r²SCAN, and may ionise in a larger cell. Its form leaves a lasting rearrangement of the film. Its form is of a sort that in HSE06 is almost never as stable as charge +1, except in Ga-rich films with no In.", "r²SCAN": 14.8, "LAK": 14.3, "HSE06": 14.2}, {"member": "cell 6, site 146, Zn 31 (3 O)", "note": "Its form leaves a lasting rearrangement of the film. Its form is of a sort that in HSE06 is almost never as stable as charge +1, except in Ga-rich films with no In.", "r²SCAN": 11.6, "LAK": 11.3, "HSE06": 11.5}, {"member": "cell 7, site 91, Zn 59 (3 O)", "note": "Its form leaves a lasting rearrangement of the film. Its form lies over another that a wider search found at its site. Its form is of a sort that in HSE06 is almost never as stable as charge +1, except in Ga-rich films with no In.", "r²SCAN": 21.9, "LAK": 22.9, "HSE06": 23.1}], "agreement": {"margin": 0.2, "all methods": {"on_each_member's_sign": {"agree": 16, "disagree": 0}, "on_each_pair's_order": {"disagree": 1, "too_close_to_tell": 4}}, "LAK against r²SCAN": {"on_each_member's_sign": {"agree": 16, "disagree": 0}, "on_each_pair's_order": {"agree": 116, "disagree": 0, "too_close_to_tell": 4}, "mean_difference": 0.413, "mean_absolute_difference_as_percent_of_the_mean_size": 3.2, "mean_absolute_difference_in_changes_between_members_as_percent_of_their_mean_size": 9.1}, "HSE06 against r²SCAN": {"on_each_member's_sign": {"agree": 16, "disagree": 0}, "on_each_pair's_order": {"disagree": 1, "too_close_to_tell": 4}, "mean_difference": 0.694, "mean_absolute_difference_as_percent_of_the_mean_size": 4.3, "mean_absolute_difference_in_changes_between_members_as_percent_of_their_mean_size": 12.1}}}, {"quantity": "the size of ⁶⁷Zn's C_Q at the nearest metal to an H on metal at charge −1, in MHz", "methods_and_checks": ["Plane-wave PAW DFT in VASP 6.6.1, with the potentials In_d, Ga_d_GW, Zn, O and H, at 450 eV, in a periodic amorphous cell of about 72 metal atoms, made self-consistent at the one k-point (¼, ¼, ¼). Each run begins with a rough one in PBEsol, which in a charged cell gives a BRMIX warning, as it starts from neutral atoms. Every run is a single point at a structure that r²SCAN relaxed in our DFT code, in a cell that a learned potential had quenched. A defect's structure is a minimum from a search about one site. It needn't be the lowest there, nor its charge the stable one. The cell has one defect for about 100 O, and a uniform background cancels any charge. Its O are matched to the perfect film's by the least movement, which also names any vacant site, and a distance from the defect is from the nearest of that site and its H. r²SCAN and LAK are meta-GGAs, and HSE06 is a screened hybrid. A quadrupole coupling, as NMR sees it, is C_Q = eQV_zz/h, where V_zz is the largest principal value in size of the electric field gradient at the nucleus, with the atoms at rest and no spin. η is that tensor's asymmetry, from 0 to 1, and near 1 the sign of C_Q means little. Q is 2.85783 for ²H, −25.58 for ¹⁷O, 772 for ¹¹⁵In, 107 for ⁷¹Ga and 122 for ⁶⁷Zn, in mb (Pyykkö, Mol. Phys. 116, 1328, 2018), the last good to 8%. The cores are frozen, so their polarisation is left out. The atoms described are any H, any hydroxyl's O, the nearest metal to any H on metal and, where electrons are trapped, the nearby metal or pair of metals whose spheres gain most s electrons in r²SCAN. Beside an H, those must also match the metals that hold the electrons in our DFT code. If that leaves no O or no metal, the most changed one is added, which is that within 4 Å whose 1s level the defect moves most, up or down. In, Ga and Zn count as bonded to O within 2.65, 2.35 and 2.5 Å, and to H within 2.45, 2.2 and 2.25, and H to O within 1.3. Against PySCF's r²SCAN with all electrons in 11 small molecules, the gradients at In, Ga and Zn were on average 10 to 12% too small with the usual potentials, and 2 to 4% with semicore ones, which free the next s and p shells. With either they were about 4% too small at O, and 3% too large at H. In four cells of amorphous InGaZnO₄, semicore potentials raised In's by 10%, Ga's by 9% and Zn's by 4%. No value here is corrected for that. In five defects' cells with the usual potentials, a cutoff of 600 eV or four k-points moved an element's in r²SCAN by under 1% on average. No larger cell was tried, and no second code has repeated a film. Against seven measured couplings of Zn, Ga and O in crystalline oxides and hydroxides, r²SCAN's median miss was 20%, which misses our bar of 15%, LAK's 20% and HSE06's 18%. r²SCAN's were 20 to 26% too small at three Ga, 43% at the one Zn, and up to 17% too large at three O. With semicore potentials, which we tried afterwards, its median miss was 18%. We found none at In or H, or in a film."], "members": [{"note": "Its form leaves a lasting rearrangement of the film. Its form is of a sort that usually isn't the lowest at this charge.", "r²SCAN": 28.4, "LAK": 29.1, "HSE06": 29.1}, {"member": "cell 1, site 143, Zn 29 (3 O and 1 H)", "note": "Its form is of a sort that usually isn't the lowest at this charge.", "r²SCAN": 16.0, "LAK": 16.4, "HSE06": 16.5}, {"member": "cell 1, site 154, Zn 45 (4 O and 1 H)", "note": "Its form is shallow in r²SCAN, and may ionise in a larger cell. Its form is of a sort that usually isn't the lowest at this charge.", "r²SCAN": 18.4, "LAK": 19.1, "HSE06": 19.4}, {"note": "Its form leaves a lasting rearrangement of the film. Its form is of a sort that usually isn't the lowest at this charge. Its form relaxes to another structure in HSE06.", "r²SCAN": 17.7, "LAK": 18.1, "HSE06": 18.5}, {"member": "cell 2, site 138, Zn 53 (3 O and 1 H)", "note": "Its form is of a sort that usually isn't the lowest at this charge. Its form relaxes to another structure in HSE06.", "r²SCAN": 19.8, "LAK": 20.1, "HSE06": 20.5}, {"member": "cell 2, site 94, Zn 34 (3 O and 1 H)", "note": "Its form leaves a lasting rearrangement of the film. Its form is of a sort that usually isn't the lowest at this charge.", "r²SCAN": 24.0, "LAK": 24.5, "HSE06": 24.7}, {"member": "cell 2, site 96, Zn 42 (4 O and 1 H)", "note": "Its form is of a sort that usually isn't the lowest at this charge.", "r²SCAN": 18.8, "LAK": 19.3, "HSE06": 19.3}, {"member": "cell 3, site 136, Zn 53 (4 O and 1 H)", "note": "Its form is of a sort that usually isn't the lowest at this charge.", "r²SCAN": 11.1, "LAK": 11.5, "HSE06": 11.7}, {"member": "cell 3, site 138, Zn 42 (3 O and 1 H)", "note": "Its form is of a sort that usually isn't the lowest at this charge.", "r²SCAN": 32.4, "LAK": 33.2, "HSE06": 33.2}, {"member": "cell 3, site 80, Zn 62 (3 O and 1 H)", "note": "Its form leaves a lasting rearrangement of the film. Its form is of a sort that usually isn't the lowest at this charge.", "r²SCAN": 18.7, "LAK": 19.1, "HSE06": 19.1}, {"member": "cell 3, site 97, Zn 59 (4 O and 1 H)", "note": "Its form is of a sort that usually isn't the lowest at this charge.", "r²SCAN": 10.3, "LAK": 10.8, "HSE06": 11.1}, {"member": "cell 4, site 102, Zn 40 (3 O and 1 H)", "note": "Its form is of a sort that usually isn't the lowest at this charge.", "r²SCAN": 14.6}, {"member": "cell 4, site 141, Zn 59 (4 O and 1 H)", "note": "Its form leaves a lasting rearrangement of the film. Its form is of a sort that usually isn't the lowest at this charge.", "r²SCAN": 13.1, "LAK": 13.3, "HSE06": 13.6}, {"member": "cell 4, site 146, Zn 51 (4 O and 1 H)", "note": "Its form is of a sort that usually isn't the lowest at this charge.", "r²SCAN": 8.8, "LAK": 8.5, "HSE06": 8.5}, {"member": "cell 5, site 127, Zn 28 (3 O and 1 H)", "note": "Its form leaves a lasting rearrangement of the film. Its form is of a sort that usually isn't the lowest at this charge.", "r²SCAN": 25.2, "LAK": 25.6, "HSE06": 25.3}, {"member": "cell 5, site 74, Zn 26 (3 O and 1 H)", "note": "Its form is of a sort that usually isn't the lowest at this charge.", "r²SCAN": 23.6, "LAK": 24.0, "HSE06": 24.7}, {"member": "cell 5, site 81, Zn 31 (4 O and 1 H)", "note": "Its form is shallow in r²SCAN, and may ionise in a larger cell. Its form is of a sort that usually isn't the lowest at this charge.", "r²SCAN": 19.3, "LAK": 20.4, "HSE06": 20.9}, {"member": "cell 6, site 117, Zn 56 (4 O and 1 H)", "note": "Its form leaves a lasting rearrangement of the film. Its form is of a sort that usually isn't the lowest at this charge.", "r²SCAN": 13.8, "LAK": 14.1, "HSE06": 14.2}, {"member": "cell 6, site 130, Zn 68 (3 O and 1 H)", "note": "Its form is of a sort that usually isn't the lowest at this charge.", "r²SCAN": 26.2, "LAK": 26.6, "HSE06": 27.2}, {"member": "cell 6, site 135, Zn 25 (3 O and 1 H)", "note": "Its form is of a sort that usually isn't the lowest at this charge.", "r²SCAN": 12.4, "LAK": 12.8, "HSE06": 13.0}, {"member": "cell 7, site 103, Zn 34 (3 O and 1 H)", "note": "Its form leaves a lasting rearrangement of the film. Its form is of a sort that usually isn't the lowest at this charge.", "r²SCAN": 13.2, "LAK": 13.7, "HSE06": 13.6}, {"note": "Its form is of a sort that usually isn't the lowest at this charge.", "r²SCAN": 24.7, "LAK": 25.2, "HSE06": 25.5}, {"member": "cell 7, site 140, Zn 44 (4 O and 1 H)", "note": "Its form is of a sort that usually isn't the lowest at this charge.", "r²SCAN": 29.6, "LAK": 30.4, "HSE06": 30.3}, {"member": "cell 7, site 91, Zn 37 (3 O and 1 H)", "note": "Its form is of a sort that usually isn't the lowest at this charge.", "r²SCAN": 10.0, "LAK": 10.3, "HSE06": 10.4}]}, {"quantity": "the size of ⁶⁷Zn's C_Q at the most changed metal within 4 Å at charge +1, in MHz", "methods_and_checks": ["Plane-wave PAW DFT in VASP 6.6.1, with the potentials In_d, Ga_d_GW, Zn, O and H, at 450 eV, in a periodic amorphous cell of about 72 metal atoms, made self-consistent at the one k-point (¼, ¼, ¼). Each run begins with a rough one in PBEsol, which in a charged cell gives a BRMIX warning, as it starts from neutral atoms. Every run is a single point at a structure that r²SCAN relaxed in our DFT code, in a cell that a learned potential had quenched. A defect's structure is a minimum from a search about one site. It needn't be the lowest there, nor its charge the stable one. The cell has one defect for about 100 O, and a uniform background cancels any charge. Its O are matched to the perfect film's by the least movement, which also names any vacant site, and a distance from the defect is from the nearest of that site and its H. r²SCAN and LAK are meta-GGAs, and HSE06 is a screened hybrid. A quadrupole coupling, as NMR sees it, is C_Q = eQV_zz/h, where V_zz is the largest principal value in size of the electric field gradient at the nucleus, with the atoms at rest and no spin. η is that tensor's asymmetry, from 0 to 1, and near 1 the sign of C_Q means little. Q is 2.85783 for ²H, −25.58 for ¹⁷O, 772 for ¹¹⁵In, 107 for ⁷¹Ga and 122 for ⁶⁷Zn, in mb (Pyykkö, Mol. Phys. 116, 1328, 2018), the last good to 8%. The cores are frozen, so their polarisation is left out. The atoms described are any H, any hydroxyl's O, the nearest metal to any H on metal and, where electrons are trapped, the nearby metal or pair of metals whose spheres gain most s electrons in r²SCAN. Beside an H, those must also match the metals that hold the electrons in our DFT code. If that leaves no O or no metal, the most changed one is added, which is that within 4 Å whose 1s level the defect moves most, up or down. In, Ga and Zn count as bonded to O within 2.65, 2.35 and 2.5 Å, and to H within 2.45, 2.2 and 2.25, and H to O within 1.3. Against PySCF's r²SCAN with all electrons in 11 small molecules, the gradients at In, Ga and Zn were on average 10 to 12% too small with the usual potentials, and 2 to 4% with semicore ones, which free the next s and p shells. With either they were about 4% too small at O, and 3% too large at H. In four cells of amorphous InGaZnO₄, semicore potentials raised In's by 10%, Ga's by 9% and Zn's by 4%. No value here is corrected for that. In five defects' cells with the usual potentials, a cutoff of 600 eV or four k-points moved an element's in r²SCAN by under 1% on average. No larger cell was tried, and no second code has repeated a film. Against seven measured couplings of Zn, Ga and O in crystalline oxides and hydroxides, r²SCAN's median miss was 20%, which misses our bar of 15%, LAK's 20% and HSE06's 18%. r²SCAN's were 20 to 26% too small at three Ga, 43% at the one Zn, and up to 17% too large at three O. With semicore potentials, which we tried afterwards, its median miss was 18%. We found none at In or H, or in a film."], "members": [{"member": "cell 1, site 143, Zn 25 (4 O)", "r²SCAN": 16.4, "LAK": 16.8, "HSE06": 16.7}, {"member": "cell 1, site 98, Zn 64 (4 O)", "note": "Its form lies over another that a wider search found at its site.", "r²SCAN": 33.0, "LAK": 33.5, "HSE06": 34.9}, {"member": "cell 2, site 138, Zn 46 (4 O)", "note": "Its form relaxes to another structure in HSE06.", "r²SCAN": 18.4, "LAK": 18.9, "HSE06": 18.8}, {"member": "cell 2, site 94, Zn 51 (4 O)", "note": "Its form leaves a lasting rearrangement of the film.", "r²SCAN": 25.8, "LAK": 26.3, "HSE06": 26.5}, {"member": "cell 3, site 136, Zn 46 (5 O)", "r²SCAN": 38.9, "LAK": 39.6, "HSE06": 39.1}, {"member": "cell 3, site 138, Zn 42 (4 O)", "r²SCAN": 24.2, "LAK": 24.8, "HSE06": 24.5}, {"member": "cell 3, site 80, Zn 71 (4 O)", "r²SCAN": 28.0, "LAK": 28.2, "HSE06": 29.2}, {"member": "cell 3, site 97, Zn 69 (4 O)", "note": "Its form lies over another that a wider search found at its site.", "r²SCAN": 22.7, "LAK": 23.3, "HSE06": 23.2}, {"member": "cell 4, site 102, Zn 31 (4 O)", "r²SCAN": 30.0, "LAK": 30.5, "HSE06": 31.4}, {"member": "cell 4, site 141, Zn 45 (5 O)", "r²SCAN": 13.9, "LAK": 14.3, "HSE06": 14.6}, {"member": "cell 4, site 146, Zn 27 (4 O)", "r²SCAN": 17.2, "LAK": 17.4, "HSE06": 17.8}, {"member": "cell 4, site 88, Zn 61 (5 O)", "r²SCAN": 12.6, "LAK": 12.9, "HSE06": 12.9}, {"member": "cell 5, site 127, Zn 67 (4 O)", "note": "Its form lies over another that a wider search found at its site.", "r²SCAN": 22.8, "LAK": 23.1, "HSE06": 24.1}, {"member": "cell 5, site 74, Zn 35 (4 O)", "r²SCAN": 13.8, "LAK": 14.1, "HSE06": 14.5}, {"member": "cell 6, site 117, Zn 53 (4 O)", "r²SCAN": 8.5, "LAK": 8.7, "HSE06": 8.5}, {"member": "cell 6, site 130, Zn 63 (4 O)", "r²SCAN": 28.5, "LAK": 29.0, "HSE06": 28.7}, {"member": "cell 6, site 135, Zn 42 (4 O)", "r²SCAN": 21.7, "LAK": 21.8, "HSE06": 22.7}, {"member": "cell 7, site 103, Zn 26 (3 O)", "note": "Its form leaves a lasting rearrangement of the film.", "r²SCAN": 51.7, "LAK": 52.6, "HSE06": 52.2}, {"r²SCAN": 21.2, "LAK": 21.6, "HSE06": 21.6}, {"member": "cell 7, site 140, Zn 62 (4 O)", "note": "Its form leaves a lasting rearrangement of the film.", "r²SCAN": 23.2, "LAK": 23.7, "HSE06": 23.6}, {"member": "cell 7, site 91, Zn 37 (4 O)"}]}, {"quantity": "the size of ¹¹⁵In's C_Q at the nearest metal to an H on metal at charge −1, in MHz", "methods_and_checks": ["Plane-wave PAW DFT in VASP 6.6.1, with the potentials In_d, Ga_d_GW, Zn, O and H, at 450 eV, in a periodic amorphous cell of about 72 metal atoms, made self-consistent at the one k-point (¼, ¼, ¼). Each run begins with a rough one in PBEsol, which in a charged cell gives a BRMIX warning, as it starts from neutral atoms. Every run is a single point at a structure that r²SCAN relaxed in our DFT code, in a cell that a learned potential had quenched. A defect's structure is a minimum from a search about one site. It needn't be the lowest there, nor its charge the stable one. The cell has one defect for about 100 O, and a uniform background cancels any charge. Its O are matched to the perfect film's by the least movement, which also names any vacant site, and a distance from the defect is from the nearest of that site and its H. r²SCAN and LAK are meta-GGAs, and HSE06 is a screened hybrid. A quadrupole coupling, as NMR sees it, is C_Q = eQV_zz/h, where V_zz is the largest principal value in size of the electric field gradient at the nucleus, with the atoms at rest and no spin. η is that tensor's asymmetry, from 0 to 1, and near 1 the sign of C_Q means little. Q is 2.85783 for ²H, −25.58 for ¹⁷O, 772 for ¹¹⁵In, 107 for ⁷¹Ga and 122 for ⁶⁷Zn, in mb (Pyykkö, Mol. Phys. 116, 1328, 2018), the last good to 8%. The cores are frozen, so their polarisation is left out. The atoms described are any H, any hydroxyl's O, the nearest metal to any H on metal and, where electrons are trapped, the nearby metal or pair of metals whose spheres gain most s electrons in r²SCAN. Beside an H, those must also match the metals that hold the electrons in our DFT code. If that leaves no O or no metal, the most changed one is added, which is that within 4 Å whose 1s level the defect moves most, up or down. In, Ga and Zn count as bonded to O within 2.65, 2.35 and 2.5 Å, and to H within 2.45, 2.2 and 2.25, and H to O within 1.3. Against PySCF's r²SCAN with all electrons in 11 small molecules, the gradients at In, Ga and Zn were on average 10 to 12% too small with the usual potentials, and 2 to 4% with semicore ones, which free the next s and p shells. With either they were about 4% too small at O, and 3% too large at H. In four cells of amorphous InGaZnO₄, semicore potentials raised In's by 10%, Ga's by 9% and Zn's by 4%. No value here is corrected for that. In five defects' cells with the usual potentials, a cutoff of 600 eV or four k-points moved an element's in r²SCAN by under 1% on average. No larger cell was tried, and no second code has repeated a film. Against seven measured couplings of Zn, Ga and O in crystalline oxides and hydroxides, r²SCAN's median miss was 20%, which misses our bar of 15%, LAK's 20% and HSE06's 18%. r²SCAN's were 20 to 26% too small at three Ga, 43% at the one Zn, and up to 17% too large at three O. With semicore potentials, which we tried afterwards, its median miss was 18%. We found none at In or H, or in a film."], "members": [{"member": "cell 1, site 98, In 9 (5 O and 1 H)", "note": "Its form is of a sort that usually isn't the lowest at this charge.", "r²SCAN": 205.0, "LAK": 203.0, "HSE06": 216.0}, {"member": "cell 4, site 88, In 3 (5 O and 1 H)", "note": "Its form is of a sort that usually isn't the lowest at this charge.", "r²SCAN": 179.0, "LAK": 181.0, "HSE06": 188.0}, {"member": "cell 5, site 111, In 8 (4 O and 1 H)", "note": "Its form is of a sort that usually isn't the lowest at this charge.", "r²SCAN": 234.0, "LAK": 235.0, "HSE06": 251.0}, {"member": "cell 6, site 146, In 19 (4 O and 1 H)", "note": "Its form is of a sort that usually isn't the lowest at this charge.", "r²SCAN": 248.0, "LAK": 245.0, "HSE06": 261.0}], "agreement": {"margin": 2.0, "all methods": {"on_each_member's_sign": {"agree": 4, "disagree": 0}, "on_each_pair's_order": {"agree": 6, "disagree": 0}}, "LAK against r²SCAN": {"on_each_member's_sign": {"agree": 4, "disagree": 0}, "on_each_pair's_order": {"agree": 6, "disagree": 0}, "mean_difference": -0.5, "mean_absolute_difference_as_percent_of_the_mean_size": 0.9, "mean_absolute_difference_in_changes_between_members_as_percent_of_their_mean_size": 7.6}, "HSE06 against r²SCAN": {"on_each_member's_sign": {"agree": 4, "disagree": 0}, "on_each_pair's_order": {"agree": 6, "disagree": 0}, "mean_difference": 12.5, "mean_absolute_difference_as_percent_of_the_mean_size": 5.8, "mean_absolute_difference_in_changes_between_members_as_percent_of_their_mean_size": 11.0}}}]}